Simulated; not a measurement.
{"material": "Ba in Ag at 750 K", "family": "solutes at the grain boundaries of a chip's metals", "design": {"metal": "Ag", "solute": "Ba", "kelvin": 750}, "subject": "A solute's segregation to high-angle grain boundaries of a metal", "method": "The DFT code: r²SCAN with PAW at 420 eV and Gaussian smearing of 0.2 eV, extrapolated to none, with spin where the host is Ni, and a starting spin on solutes that may keep one. One solute lies in a cube of 108 atoms, or at one of three high-angle boundaries in a periodic bicrystal of 88 to 100. The learned potential PET-OMat (or PET-MAD, for O and F in Ni) picks up to four sites at each, and DFT relaxes them. The boundaries' widths, the harmonic vibrations and the thermal expansion come from such a potential. White and Coghlan's isotherm combines the sites. Each energy is corrected, from DFT's stress, for the strain that the cell would release if the grain could swell or the boundary widen. The boundary's stiffness is the potential's.", "check_against_measurements": {"summary": "Fourteen pairs, eleven in Cu or Ni and one each in Al, Pt and Nb, were compared with tracer diffusion, Auger spectra, microanalysis and boundary energies (among them Divinski and co-workers' on Ag, Bi, Ge and Ni in Cu), whose methods can differ by 0.3 eV, and by 0.9 for Fe in Cu. The change between two solutes, which was tested only in Cu and Ni, was 0.28 eV off, against 0.46 for predicting no change (in Cu alone, 0.27 against 0.34), with 17 of 18 large changes in the right direction, and our values were on average 0.2 eV too strong, and up to 0.5, or 0.7 for Co in Nb, a metal that isn't offered because one of our boundaries in it is unsound. The measured values were about 0.6 of ours, so the error grows with the strength, and none stronger than −1.1 eV was checked outside Fe. In Fe, which isn't offered, ten pairs did worse than predicting no change (0.55 against 0.35). Six more pairs, whose measurements are probably only bounds, came out 0.2 to 0.7 eV stronger than those, and nothing checks a solute in Ag, the deepest site or the added volume. The clean boundaries' energies, which the reports print, failed a check against hot metals (0.92 J/m² in Cu, against 0.63).", "properties": {"free energy of segregation to the boundaries": {"bar": "missed, with an error in a change of 0.28 eV on the fourteen pairs that we picked after seeing the measurements and before calculating, which is just at the bar and beats the 0.46 of predicting no change, and of 0.47 eV, with 12 of 18 large changes in the right direction, under the rules as first written, where predicting no change gives 0.39", "least_change_taken_as_resolved": "0.55 eV"}}, "failed": {"a clean boundary's energy": "an error in a change of 0.60 in the logarithm, against a bar of 0.30 and 0.50 for predicting no change"}}, "limits": "Three ordered boundaries stand for a polycrystal's. The sites fill independently, so solutes neither attract nor repel one another, beyond their own images 7 to 10 Å away. Whether the solute would dissolve or precipitate isn't tested. A site is set aside if the boundary rebuilds around it and stays so without the solute. In the small cell one grain can slide about 1 Å towards a solute. Such sites are kept, and their number is rough. A solute with no preference comes out near −0.05 eV, since the sites that are counted can make several monolayers. A solute with spin starts from one state in each cell, and no lower one is sought. In test cells of non-magnetic metals, of which only Cu's had a grain boundary, other starts lowered none by more than 0.13 eV, except Co in Au (0.7 eV).", "values": [{"property": "volume that one dissolved atom adds", "value": 26.129, "unit": "Å³"}, {"property": "free energy of segregation to the boundaries", "value": -1.267, "unit": "eV"}, {"property": "segregation energy at the deepest site that was calculated", "value": -1.599, "unit": "eV"}], "free_energy_of_segregation_eV_by_kelvin": {"400": -1.277, "500": -1.271, "600": -1.269, "700": -1.268, "800": -1.267, "900": -1.266}, "report": "Ag is fcc here, with a = 4.105 Å and a bulk modulus of 102 GPa.\nIn the grain, Ba (in place of one Ag, 12 neighbours at 3.09 Å and the next at 4.08) changes the volume by +26.13 Å³, or +151% of one Ag atom's. The learned potential PET-OMat relaxed that cell, and r²SCAN relaxed it further.\nThe energy to move one Ba from the grain to each site, without vibrations, so that a negative one attracts it. The learned potential PET-OMat picked and first relaxed these sites, and r²SCAN in the DFT code relaxed them further wherever its forces asked for that. A site's number names a place in that clean boundary, and is the same for every solute in this metal. Its count can take in other sites that are nearly alike.\n  Σ5(210) tilt, clean 0.58 J/m² at 0 K:\n    -1.60 eV, counted as 0.7 sites/nm² (in place of one Ag, with the grains slid, 16 neighbours at 3.16–3.93 Å and the next at 4.30)\n    -1.45 eV, counted as 0.7 sites/nm² (in place of one Ag, with the grains slid, 3 neighbours at 3.09–3.11 Å and the next at 3.33)\n    -1.41 eV, counted as 10.6 sites/nm² (in place of one Ag, 0.7 Å from site 2, 15 neighbours at 3.09–3.59 Å and the next at 4.14)\n    -1.28 eV, counted as 5.3 sites/nm² (interstitial, 15 neighbours at 3.10–3.50 Å and the next at 4.12)\n    Sites set aside, since the metal stayed rebuilt in the potential once the solute was gone: 1.\n  Σ9(221) tilt, clean 0.45 J/m² at 0 K:\n    -1.25 eV, counted as 7.9 sites/nm² (in place of one Ag, 1.0 Å from site 3, with like sites only 2.90 Å apart, 17 neighbours at 3.14–4.03 Å and the next at 4.51)\n    -1.14 eV, counted as 4.0 sites/nm² (interstitial, with like sites only 2.50 Å apart, 12 neighbours at 3.12–3.52 Å and the next at 3.85)\n    -1.00 eV, counted as 4.0 sites/nm² (in place of one Ag, 1.3 Å from site 6, with like sites only 2.90 Å apart, 16 neighbours at 3.22–4.11 Å and the next at 4.54)\n    -0.87 eV, counted as 4.0 sites/nm² (in place of one Ag, 1.1 Å from site 10, with like sites only 2.90 Å apart, 16 neighbours at 3.14–3.84 Å and the next at 4.45)\n    Sites set aside, since the metal stayed rebuilt in the potential once the solute was gone: 1.\n  Σ5(100) twist, clean 0.47 J/m² at 0 K:\n    -1.30 eV, counted as 4.7 sites/nm² (in place of one Ag, 0.0 Å from site 2, 12 neighbours at 3.18–3.28 Å and the next at 3.87)\n    -1.29 eV, counted as 4.7 sites/nm² (in place of one Ag, with the grains slid, 12 neighbours at 3.13–3.32 Å and the next at 3.83)\n    -1.22 eV, counted as 4.7 sites/nm² (in place of one Ag, 0.3 Å from site 4, 12 neighbours at 3.17–3.27 Å and the next at 3.88)\n    Sites set aside, since the metal stayed rebuilt in the potential once the solute was gone: 2.\nTo the three boundaries together, at 750 K and a quarter of a monolayer, the free energy of segregation is -1.27 eV. It would be -1.33 without the vibrations and thermal expansion, which are the learned potential's, on the structures that it relaxed.", "cells": [{"cell": "clean grain", "dft_version": "0.2.0", "k_mesh": [6, 6, 6], "energy_eV": -821225.5032094361, "stress_GPa": [[0.0319, -0.0, 0.0], [-0.0, 0.0319, -0.0], [0.0, -0.0, 0.0319]], "total_site_moment_bohr_magnetons": 0.0, "start_made_by": "the ideal lattice", "start_angstrom": {"symbols": ["Ag", "Ag", "Ag", "Ag", "Ag", "Ag", "Ag", "Ag", "Ag", "Ag", "Ag", "Ag", "Ag", "Ag", "Ag", "Ag", "Ag", "Ag", "Ag", "Ag", "Ag", "Ag", "Ag", "Ag", "Ag", "Ag", "Ag", "Ag", "Ag", "Ag", "Ag", "Ag", "Ag", "Ag", "Ag", "Ag", "Ag", "Ag", "Ag", "Ag", "Ag", "Ag", "Ag", "Ag", "Ag", "Ag", "Ag", "Ag", "Ag", "Ag", "Ag", "Ag", "Ag", "Ag", "Ag", "Ag", "Ag", "Ag", "Ag", "Ag", "Ag", "Ag", "Ag", "Ag", "Ag", "Ag", "Ag", "Ag", "Ag", "Ag", "Ag", "Ag", "Ag", "Ag", "Ag", "Ag", "Ag", "Ag", "Ag", "Ag", "Ag", "Ag", "Ag", "Ag", "Ag", "Ag", "Ag", "Ag", "Ag", "Ag", "Ag", "Ag", "Ag", "Ag", "Ag", "Ag", "Ag", "Ag", "Ag", "Ag", "Ag", "Ag", "Ag", "Ag", "Ag", "Ag", "Ag", "Ag"], "cell": [[12.3144, 0.0, 0.0], [0.0, 12.3144, 0.0], [0.0, 0.0, 12.3144]], "positions": [[0.0, 0.0, 0.0], [0.0, 2.0524, 2.0524], [2.0524, 0.0, 2.0524], [2.0524, 2.0524, 0.0], [0.0, 0.0, 4.1048], [0.0, 2.0524, 6.1572], [2.0524, 0.0, 6.1572], [2.0524, 2.0524, 4.1048], [0.0, 0.0, 8.2096], [0.0, 2.0524, 10.262], [2.0524, 0.0, 10.262], [2.0524, 2.0524, 8.2096], [0.0, 4.1048, 0.0], [0.0, 6.1572, 2.0524], [2.0524, 4.1048, 2.0524], [2.0524, 6.1572, 0.0], [0.0, 4.1048, 4.1048], [0.0, 6.1572, 6.1572], [2.0524, 4.1048, 6.1572], [2.0524, 6.1572, 4.1048], [0.0, 4.1048, 8.2096], [0.0, 6.1572, 10.262], [2.0524, 4.1048, 10.262], [2.0524, 6.1572, 8.2096], [0.0, 8.2096, 0.0], [0.0, 10.262, 2.0524], [2.0524, 8.2096, 2.0524], [2.0524, 10.262, 0.0], [0.0, 8.2096, 4.1048], [0.0, 10.262, 6.1572], [2.0524, 8.2096, 6.1572], [2.0524, 10.262, 4.1048], [0.0, 8.2096, 8.2096], [0.0, 10.262, 10.262], [2.0524, 8.2096, 10.262], [2.0524, 10.262, 8.2096], [4.1048, 0.0, 0.0], [4.1048, 2.0524, 2.0524], [6.1572, 0.0, 2.0524], [6.1572, 2.0524, 0.0], [4.1048, 0.0, 4.1048], [4.1048, 2.0524, 6.1572], [6.1572, 0.0, 6.1572], [6.1572, 2.0524, 4.1048], [4.1048, 0.0, 8.2096], [4.1048, 2.0524, 10.262], [6.1572, 0.0, 10.262], [6.1572, 2.0524, 8.2096], [4.1048, 4.1048, 0.0], [4.1048, 6.1572, 2.0524], [6.1572, 4.1048, 2.0524], [6.1572, 6.1572, 0.0], [4.1048, 4.1048, 4.1048], [4.1048, 6.1572, 6.1572], [6.1572, 4.1048, 6.1572], [6.1572, 6.1572, 4.1048], [4.1048, 4.1048, 8.2096], [4.1048, 6.1572, 10.262], [6.1572, 4.1048, 10.262], [6.1572, 6.1572, 8.2096], [4.1048, 8.2096, 0.0], [4.1048, 10.262, 2.0524], [6.1572, 8.2096, 2.0524], [6.1572, 10.262, 0.0], [4.1048, 8.2096, 4.1048], [4.1048, 10.262, 6.1572], [6.1572, 8.2096, 6.1572], [6.1572, 10.262, 4.1048], [4.1048, 8.2096, 8.2096], [4.1048, 10.262, 10.262], [6.1572, 8.2096, 10.262], [6.1572, 10.262, 8.2096], [8.2096, 0.0, 0.0], [8.2096, 2.0524, 2.0524], [10.262, 0.0, 2.0524], [10.262, 2.0524, 0.0], [8.2096, 0.0, 4.1048], [8.2096, 2.0524, 6.1572], [10.262, 0.0, 6.1572], [10.262, 2.0524, 4.1048], [8.2096, 0.0, 8.2096], [8.2096, 2.0524, 10.262], [10.262, 0.0, 10.262], [10.262, 2.0524, 8.2096], [8.2096, 4.1048, 0.0], [8.2096, 6.1572, 2.0524], [10.262, 4.1048, 2.0524], [10.262, 6.1572, 0.0], [8.2096, 4.1048, 4.1048], [8.2096, 6.1572, 6.1572], [10.262, 4.1048, 6.1572], [10.262, 6.1572, 4.1048], [8.2096, 4.1048, 8.2096], [8.2096, 6.1572, 10.262], [10.262, 4.1048, 10.262], [10.262, 6.1572, 8.2096], [8.2096, 8.2096, 0.0], [8.2096, 10.262, 2.0524], [10.262, 8.2096, 2.0524], [10.262, 10.262, 0.0], [8.2096, 8.2096, 4.1048], [8.2096, 10.262, 6.1572], [10.262, 8.2096, 6.1572], [10.262, 10.262, 4.1048], [8.2096, 8.2096, 8.2096], [8.2096, 10.262, 10.262], [10.262, 8.2096, 10.262], [10.262, 10.262, 8.2096]]}, "relaxed_by_dft_angstrom": {"symbols": ["Ag", "Ag", "Ag", "Ag", "Ag", "Ag", "Ag", "Ag", "Ag", "Ag", "Ag", "Ag", "Ag", "Ag", "Ag", "Ag", "Ag", "Ag", "Ag", "Ag", "Ag", "Ag", "Ag", "Ag", "Ag", "Ag", "Ag", "Ag", "Ag", "Ag", "Ag", "Ag", "Ag", "Ag", "Ag", "Ag", "Ag", "Ag", "Ag", "Ag", "Ag", "Ag", "Ag", "Ag", "Ag", "Ag", "Ag", "Ag", "Ag", "Ag", "Ag", "Ag", "Ag", "Ag", "Ag", "Ag", "Ag", "Ag", "Ag", "Ag", "Ag", "Ag", "Ag", "Ag", "Ag", "Ag", "Ag", "Ag", "Ag", "Ag", "Ag", "Ag", "Ag", "Ag", "Ag", "Ag", "Ag", "Ag", "Ag", "Ag", "Ag", "Ag", "Ag", "Ag", "Ag", "Ag", "Ag", "Ag", "Ag", "Ag", "Ag", "Ag", "Ag", "Ag", "Ag", "Ag", "Ag", "Ag", "Ag", "Ag", "Ag", "Ag", "Ag", "Ag", "Ag", "Ag", "Ag", "Ag"], "cell": [[12.3144, 0.0, 0.0], [0.0, 12.3144, 0.0], [0.0, 0.0, 12.3144]], "positions": [[0.0, 0.0, 0.0], [0.0, 2.0524, 2.0524], [2.0524, 0.0, 2.0524], [2.0524, 2.0524, 0.0], [0.0, 0.0, 4.1048], [0.0, 2.0524, 6.1572], [2.0524, 0.0, 6.1572], [2.0524, 2.0524, 4.1048], [0.0, 0.0, 8.2096], [0.0, 2.0524, 10.262], [2.0524, 0.0, 10.262], [2.0524, 2.0524, 8.2096], [0.0, 4.1048, 0.0], [0.0, 6.1572, 2.0524], [2.0524, 4.1048, 2.0524], [2.0524, 6.1572, 0.0], [0.0, 4.1048, 4.1048], [0.0, 6.1572, 6.1572], [2.0524, 4.1048, 6.1572], [2.0524, 6.1572, 4.1048], [0.0, 4.1048, 8.2096], [0.0, 6.1572, 10.262], [2.0524, 4.1048, 10.262], [2.0524, 6.1572, 8.2096], [0.0, 8.2096, 0.0], [0.0, 10.262, 2.0524], [2.0524, 8.2096, 2.0524], [2.0524, 10.262, 0.0], [0.0, 8.2096, 4.1048], [0.0, 10.262, 6.1572], [2.0524, 8.2096, 6.1572], [2.0524, 10.262, 4.1048], [0.0, 8.2096, 8.2096], [0.0, 10.262, 10.262], [2.0524, 8.2096, 10.262], [2.0524, 10.262, 8.2096], [4.1048, 0.0, 0.0], [4.1048, 2.0524, 2.0524], [6.1572, 0.0, 2.0524], [6.1572, 2.0524, 0.0], [4.1048, 0.0, 4.1048], [4.1048, 2.0524, 6.1572], [6.1572, 0.0, 6.1572], [6.1572, 2.0524, 4.1048], [4.1048, 0.0, 8.2096], [4.1048, 2.0524, 10.262], [6.1572, 0.0, 10.262], [6.1572, 2.0524, 8.2096], [4.1048, 4.1048, 0.0], [4.1048, 6.1572, 2.0524], [6.1572, 4.1048, 2.0524], [6.1572, 6.1572, 0.0], [4.1048, 4.1048, 4.1048], [4.1048, 6.1572, 6.1572], [6.1572, 4.1048, 6.1572], [6.1572, 6.1572, 4.1048], [4.1048, 4.1048, 8.2096], [4.1048, 6.1572, 10.262], [6.1572, 4.1048, 10.262], [6.1572, 6.1572, 8.2096], [4.1048, 8.2096, 0.0], [4.1048, 10.262, 2.0524], [6.1572, 8.2096, 2.0524], [6.1572, 10.262, 0.0], [4.1048, 8.2096, 4.1048], [4.1048, 10.262, 6.1572], [6.1572, 8.2096, 6.1572], [6.1572, 10.262, 4.1048], [4.1048, 8.2096, 8.2096], [4.1048, 10.262, 10.262], [6.1572, 8.2096, 10.262], [6.1572, 10.262, 8.2096], [8.2096, 0.0, 0.0], [8.2096, 2.0524, 2.0524], [10.262, 0.0, 2.0524], [10.262, 2.0524, 0.0], [8.2096, 0.0, 4.1048], [8.2096, 2.0524, 6.1572], [10.262, 0.0, 6.1572], [10.262, 2.0524, 4.1048], [8.2096, 0.0, 8.2096], [8.2096, 2.0524, 10.262], [10.262, 0.0, 10.262], [10.262, 2.0524, 8.2096], [8.2096, 4.1048, 0.0], [8.2096, 6.1572, 2.0524], [10.262, 4.1048, 2.0524], [10.262, 6.1572, 0.0], [8.2096, 4.1048, 4.1048], [8.2096, 6.1572, 6.1572], [10.262, 4.1048, 6.1572], [10.262, 6.1572, 4.1048], [8.2096, 4.1048, 8.2096], [8.2096, 6.1572, 10.262], [10.262, 4.1048, 10.262], [10.262, 6.1572, 8.2096], [8.2096, 8.2096, 0.0], [8.2096, 10.262, 2.0524], [10.262, 8.2096, 2.0524], [10.262, 10.262, 0.0], [8.2096, 8.2096, 4.1048], [8.2096, 10.262, 6.1572], [10.262, 8.2096, 6.1572], [10.262, 10.262, 4.1048], [8.2096, 8.2096, 8.2096], [8.2096, 10.262, 10.262], [10.262, 8.2096, 10.262], [10.262, 10.262, 8.2096]]}}, {"cell": "grain with one Ba", "site": "in place of one Ag, 12 neighbours at 3.09 Å and the next at 4.08", "energy_from_the_grain_eV": 0.0, "k_mesh": [6, 6, 6], "energy_eV": -819585.0171397427, "stress_GPa": [[-1.3981, -0.0, -0.0], [-0.0, -1.3981, -0.0], [-0.0, -0.0, -1.3981]], "total_site_moment_bohr_magnetons": 0.0, "start_made_by": "relaxation in the learned potential PET-OMat", "start_angstrom": {"symbols": ["Ba", "Ag", "Ag", "Ag", "Ag", "Ag", "Ag", "Ag", "Ag", "Ag", "Ag", "Ag", "Ag", "Ag", "Ag", "Ag", "Ag", "Ag", "Ag", "Ag", "Ag", "Ag", "Ag", "Ag", "Ag", "Ag", "Ag", "Ag", "Ag", "Ag", "Ag", "Ag", "Ag", "Ag", "Ag", "Ag", "Ag", "Ag", "Ag", "Ag", "Ag", "Ag", "Ag", "Ag", "Ag", "Ag", "Ag", "Ag", "Ag", "Ag", "Ag", "Ag", "Ag", "Ag", "Ag", "Ag", "Ag", "Ag", "Ag", "Ag", "Ag", "Ag", "Ag", "Ag", "Ag", "Ag", "Ag", "Ag", "Ag", "Ag", "Ag", "Ag", "Ag", "Ag", "Ag", "Ag", "Ag", "Ag", "Ag", "Ag", "Ag", "Ag", "Ag", "Ag", "Ag", "Ag", "Ag", "Ag", "Ag", "Ag", "Ag", "Ag", "Ag", "Ag", "Ag", "Ag", "Ag", "Ag", "Ag", "Ag", "Ag", "Ag", "Ag", "Ag", "Ag", "Ag", "Ag", "Ag"], "cell": [[12.3144, 0.0, 0.0], [0.0, 12.3144, 0.0], [0.0, 0.0, 12.3144]], "positions": [[0.001142, 0.002503, 0.005775], [0.001142, 2.196134, 2.199406], [2.194773, 0.002503, 2.199406], [2.194773, 2.196134, 0.005775], [0.001142, 0.002503, 4.079001], [0.001142, 2.048138, 6.162975], [2.046776, 0.002503, 6.162975], [2.072321, 2.073683, 4.142626], [0.001142, 0.002503, 8.246949], [0.001142, 2.196134, 10.126544], [2.194773, 0.002503, 10.126544], [2.072321, 2.073683, 8.183324], [0.001142, 4.075729, 0.005775], [0.001142, 6.159703, 2.05141], [2.072321, 4.139354, 2.076955], [2.046776, 6.159703, 0.005775], [0.001142, 4.166153, 4.169425], [0.001142, 6.159703, 6.162975], [2.068349, 4.114988, 6.162975], [2.068349, 6.159703, 4.11826], [0.001142, 4.166153, 8.156525], [0.001142, 6.159703, 10.27454], [2.072321, 4.139354, 10.248995], [2.068349, 6.159703, 8.20769], [0.001142, 8.243677, 0.005775], [0.001142, 10.123272, 2.199406], [2.072321, 8.180052, 2.076955], [2.194773, 10.123272, 0.005775], [0.001142, 8.153253, 4.169425], [0.001142, 10.271268, 6.162975], [2.068349, 8.204419, 6.162975], [2.072321, 10.245724, 4.142626], [0.001142, 8.153253, 8.156525], [0.001142, 10.123272, 10.126544], [2.072321, 8.180052, 10.248995], [2.072321, 10.245724, 8.183324], [4.074367, 0.002503, 0.005775], [4.137993, 2.073683, 2.076955], [6.158342, 0.002503, 2.05141], [6.158342, 2.048138, 0.005775], [4.164792, 0.002503, 4.169425], [4.113626, 2.069711, 6.162975], [6.158342, 0.002503, 6.162975], [6.158342, 2.069711, 4.11826], [4.164792, 0.002503, 8.156525], [4.137993, 2.073683, 10.248995], [6.158342, 0.002503, 10.27454], [6.158342, 2.069711, 8.20769], [4.164792, 4.166153, 0.005775], [4.113626, 6.159703, 2.072983], [6.158342, 4.114988, 2.072983], [6.158342, 6.159703, 0.005775], [4.113646, 4.115007, 4.118279], [4.113673, 6.159703, 6.162975], [6.158342, 4.115035, 6.162975], [6.158342, 6.159703, 4.118307], [4.113646, 4.115007, 8.207671], [4.113626, 6.159703, 10.252967], [6.158342, 4.114988, 10.252967], [6.158342, 6.159703, 8.207643], [4.164792, 8.153253, 0.005775], [4.137993, 10.245724, 2.076955], [6.158342, 8.204419, 2.072983], [6.158342, 10.271268, 0.005775], [4.113646, 8.204399, 4.118279], [4.113626, 10.249695, 6.162975], [6.158342, 8.204371, 6.162975], [6.158342, 10.249695, 4.11826], [4.113646, 8.204399, 8.207671], [4.137993, 10.245724, 10.248995], [6.158342, 8.204419, 10.252967], [6.158342, 10.249695, 8.20769], [8.242316, 0.002503, 0.005775], [8.17869, 2.073683, 2.076955], [10.121911, 0.002503, 2.199406], [10.121911, 2.196134, 0.005775], [8.151892, 0.002503, 4.169425], [8.203057, 2.069711, 6.162975], [10.269907, 0.002503, 6.162975], [10.244362, 2.073683, 4.142626], [8.151892, 0.002503, 8.156525], [8.17869, 2.073683, 10.248995], [10.121911, 0.002503, 10.126544], [10.244362, 2.073683, 8.183324], [8.151892, 4.166153, 0.005775], [8.203057, 6.159703, 2.072983], [10.244362, 4.139354, 2.076955], [10.269907, 6.159703, 0.005775], [8.203038, 4.115007, 4.118279], [8.20301, 6.159703, 6.162975], [10.248334, 4.114988, 6.162975], [10.248334, 6.159703, 4.11826], [8.203038, 4.115007, 8.207671], [8.203057, 6.159703, 10.252967], [10.244362, 4.139354, 10.248995], [10.248334, 6.159703, 8.20769], [8.151892, 8.153253, 0.005775], [8.17869, 10.245724, 2.076955], [10.244362, 8.180052, 2.076955], [10.121911, 10.123272, 0.005775], [8.203038, 8.204399, 4.118279], [8.203057, 10.249695, 6.162975], [10.248334, 8.204419, 6.162975], [10.244362, 10.245724, 4.142626], [8.203038, 8.204399, 8.207671], [8.17869, 10.245724, 10.248995], [10.244362, 8.180052, 10.248995], [10.244362, 10.245724, 8.183324]]}, "relaxed_by_dft_angstrom": {"symbols": ["Ba", "Ag", "Ag", "Ag", "Ag", "Ag", "Ag", "Ag", "Ag", "Ag", "Ag", "Ag", "Ag", "Ag", "Ag", "Ag", "Ag", "Ag", "Ag", "Ag", "Ag", "Ag", "Ag", "Ag", "Ag", "Ag", "Ag", "Ag", "Ag", "Ag", "Ag", "Ag", "Ag", "Ag", "Ag", "Ag", "Ag", "Ag", "Ag", "Ag", "Ag", "Ag", "Ag", "Ag", "Ag", "Ag", "Ag", "Ag", "Ag", "Ag", "Ag", "Ag", "Ag", "Ag", "Ag", "Ag", "Ag", "Ag", "Ag", "Ag", "Ag", "Ag", "Ag", "Ag", "Ag", "Ag", "Ag", "Ag", "Ag", "Ag", "Ag", "Ag", "Ag", "Ag", "Ag", "Ag", "Ag", "Ag", "Ag", "Ag", "Ag", "Ag", "Ag", "Ag", "Ag", "Ag", "Ag", "Ag", "Ag", "Ag", "Ag", "Ag", "Ag", "Ag", "Ag", "Ag", "Ag", "Ag", "Ag", "Ag", "Ag", "Ag", "Ag", "Ag", "Ag", "Ag", "Ag", "Ag"], "cell": [[12.3144, 0.0, 0.0], [0.0, 12.3144, 0.0], [0.0, 0.0, 12.3144]], "positions": [[0.001142, 0.002503, 0.005775], [0.001142, 2.186691, 2.189963], [2.18533, 0.002503, 2.189963], [2.18533, 2.186691, 0.005775], [0.001142, 0.002503, 4.083273], [0.001142, 2.048626, 6.162975], [2.047264, 0.002503, 6.162975], [2.072117, 2.073478, 4.140636], [0.001142, 0.002503, 8.242677], [0.001142, 2.186691, 10.135987], [2.18533, 0.002503, 10.135987], [2.072117, 2.073478, 8.185314], [0.001142, 4.080001, 0.005775], [0.001142, 6.159703, 2.051898], [2.072117, 4.137364, 2.07675], [2.047264, 6.159703, 0.005775], [0.001142, 4.162182, 4.165454], [0.001142, 6.159703, 6.162975], [2.068634, 4.116081, 6.162975], [2.068634, 6.159703, 4.119353], [0.001142, 4.162182, 8.160496], [0.001142, 6.159703, 10.274052], [2.072117, 4.137364, 10.2492], [2.068634, 6.159703, 8.206597], [0.001142, 8.239405, 0.005775], [0.001142, 10.132715, 2.189963], [2.072117, 8.182042, 2.07675], [2.18533, 10.132715, 0.005775], [0.001142, 8.157224, 4.165454], [0.001142, 10.27078, 6.162975], [2.068634, 8.203326, 6.162975], [2.072117, 10.245928, 4.140636], [0.001142, 8.157224, 8.160496], [0.001142, 10.132715, 10.135987], [2.072117, 8.182042, 10.2492], [2.072117, 10.245928, 8.185314], [4.078639, 0.002503, 0.005775], [4.136003, 2.073478, 2.07675], [6.158342, 0.002503, 2.051898], [6.158342, 2.048626, 0.005775], [4.160821, 0.002503, 4.165454], [4.114719, 2.069995, 6.162975], [6.158342, 0.002503, 6.162975], [6.158342, 2.069995, 4.119353], [4.160821, 0.002503, 8.160496], [4.136003, 2.073478, 10.2492], [6.158342, 0.002503, 10.274052], [6.158342, 2.069995, 8.206597], [4.160821, 4.162182, 0.005775], [4.114719, 6.159703, 2.073267], [6.158342, 4.116081, 2.073267], [6.158342, 6.159703, 0.005775], [4.114886, 4.116248, 4.11952], [4.114461, 6.159703, 6.162975], [6.158342, 4.115822, 6.162975], [6.158342, 6.159703, 4.119094], [4.114886, 4.116248, 8.20643], [4.114719, 6.159703, 10.252683], [6.158342, 4.116081, 10.252683], [6.158342, 6.159703, 8.206856], [4.160821, 8.157224, 0.005775], [4.136003, 10.245928, 2.07675], [6.158342, 8.203326, 2.073267], [6.158342, 10.27078, 0.005775], [4.114886, 8.203159, 4.11952], [4.114719, 10.249411, 6.162975], [6.158342, 8.203584, 6.162975], [6.158342, 10.249411, 4.119353], [4.114886, 8.203159, 8.20643], [4.136003, 10.245928, 10.2492], [6.158342, 8.203326, 10.252683], [6.158342, 10.249411, 8.206597], [8.238044, 0.002503, 0.005775], [8.180681, 2.073478, 2.07675], [10.131354, 0.002503, 2.189963], [10.131354, 2.186691, 0.005775], [8.155863, 0.002503, 4.165454], [8.201964, 2.069995, 6.162975], [10.269419, 0.002503, 6.162975], [10.244567, 2.073478, 4.140636], [8.155863, 0.002503, 8.160496], [8.180681, 2.073478, 10.2492], [10.131354, 0.002503, 10.135987], [10.244567, 2.073478, 8.185314], [8.155863, 4.162182, 0.005775], [8.201964, 6.159703, 2.073267], [10.244567, 4.137364, 2.07675], [10.269419, 6.159703, 0.005775], [8.201797, 4.116248, 4.11952], [8.202223, 6.159703, 6.162975], [10.24805, 4.116081, 6.162975], [10.24805, 6.159703, 4.119353], [8.201797, 4.116248, 8.20643], [8.201964, 6.159703, 10.252683], [10.244567, 4.137364, 10.2492], [10.24805, 6.159703, 8.206597], [8.155863, 8.157224, 0.005775], [8.180681, 10.245928, 2.07675], [10.244567, 8.182042, 2.07675], [10.131354, 10.132715, 0.005775], [8.201797, 8.203159, 4.11952], [8.201964, 10.249411, 6.162975], [10.24805, 8.203326, 6.162975], [10.244567, 10.245928, 4.140636], [8.201797, 8.203159, 8.20643], [8.180681, 10.245928, 10.2492], [10.244567, 8.182042, 10.2492], [10.244567, 10.245928, 8.185314]]}}, {"cell": "clean Σ5(210) tilt boundary", "dft_version": "0.2.0", "k_mesh": [4, 4, 2], "energy_eV": -669141.2362920506, "stress_GPa": [[1.3057, 0.0132, -0.051], [0.0132, 1.2014, -0.0034], [-0.051, -0.0034, -0.1308]], "total_site_moment_bohr_magnetons": 0.0, "start_made_by": "relaxation in the learned potential PET-OMat", "start_angstrom": {"symbols": ["Ag", "Ag", "Ag", "Ag", "Ag", "Ag", "Ag", "Ag", "Ag", "Ag", "Ag", "Ag", "Ag", "Ag", "Ag", "Ag", "Ag", "Ag", "Ag", "Ag", "Ag", "Ag", "Ag", "Ag", "Ag", "Ag", "Ag", "Ag", "Ag", "Ag", "Ag", "Ag", "Ag", "Ag", "Ag", "Ag", "Ag", "Ag", "Ag", "Ag", "Ag", "Ag", "Ag", "Ag", "Ag", "Ag", "Ag", "Ag", "Ag", "Ag", "Ag", "Ag", "Ag", "Ag", "Ag", "Ag", "Ag", "Ag", "Ag", "Ag", "Ag", "Ag", "Ag", "Ag", "Ag", "Ag", "Ag", "Ag", "Ag", "Ag", "Ag", "Ag", "Ag", "Ag", "Ag", "Ag", "Ag", "Ag", "Ag", "Ag", "Ag", "Ag", "Ag", "Ag", "Ag", "Ag", "Ag", "Ag"], "cell": [[8.2096, 0.0, 0.0], [0.0, 9.178612, 0.0], [-2.086607, -0.99435, 21.018016]], "positions": [[4.089024, 8.256293, 16.627989], [6.142003, 0.903099, 17.234686], [4.088238, 2.681106, 18.264628], [4.086568, -0.025591, 19.234458], [6.138613, 1.785437, 20.091038], [6.138216, -0.969937, 21.029287], [2.067226, 1.858345, 0.949521], [4.119271, 3.669373, 1.806101], [4.117601, 0.962676, 2.775931], [2.063837, 2.740683, 3.805873], [2.064415, -0.023205, 4.41257], [4.09485, 1.889257, 15.314004], [6.152598, 3.696164, 14.006377], [2.047159, 0.931087, 13.394127], [4.10083, 2.707846, 12.372194], [4.102263, 0.012988, 11.399989], [2.05052, 1.821891, 10.520279], [4.103576, 3.630794, 9.64057], [4.10501, 0.935936, 8.668365], [6.158681, 2.712695, 7.646432], [2.053241, -0.052382, 7.034182], [4.11099, 1.754525, 5.726555], [6.141424, 3.666987, 16.627989], [-0.015197, 5.492405, 17.234686], [6.140638, 7.270412, 18.264628], [6.138968, 4.563715, 19.234458], [-0.018587, 6.374743, 20.091038], [-0.018984, 3.619369, 21.029287], [4.119626, 6.447651, 0.949521], [6.171671, 8.258678, 1.806101], [6.170001, 5.551982, 2.775931], [4.116237, 7.329989, 3.805873], [4.116815, 4.566101, 4.41257], [6.14725, 6.478562, 15.314004], [-0.004602, 8.28547, 14.006377], [4.099559, 5.520393, 13.394127], [6.15323, 7.297152, 12.372194], [6.154663, 4.602294, 11.399989], [4.10292, 6.411197, 10.520279], [6.155976, 8.2201, 9.64057], [6.15741, 5.525242, 8.668365], [0.001481, 7.302001, 7.646432], [4.105641, 4.536924, 7.034182], [6.16339, 6.343831, 5.726555], [-0.015776, 8.256293, 16.627989], [2.037203, 0.903099, 17.234686], [-0.016562, 2.681106, 18.264628], [-0.018232, -0.025591, 19.234458], [2.033813, 1.785437, 20.091038], [2.033416, -0.969937, 21.029287], [6.172026, 1.858345, 0.949521], [0.014471, 3.669373, 1.806101], [0.012801, 0.962676, 2.775931], [6.168637, 2.740683, 3.805873], [6.169215, -0.023205, 4.41257], [-0.00995, 1.889257, 15.314004], [2.047798, 3.696164, 14.006377], [6.151959, 0.931087, 13.394127], [-0.00397, 2.707846, 12.372194], [-0.002537, 0.012988, 11.399989], [6.15532, 1.821891, 10.520279], [-0.001224, 3.630794, 9.64057], [0.00021, 0.935936, 8.668365], [2.053881, 2.712695, 7.646432], [6.158041, -0.052382, 7.034182], [0.00619, 1.754525, 5.726555], [2.036624, 3.666987, 16.627989], [4.089603, 5.492405, 17.234686], [2.035838, 7.270412, 18.264628], [2.034168, 4.563715, 19.234458], [4.086213, 6.374743, 20.091038], [4.085816, 3.619369, 21.029287], [0.014826, 6.447651, 0.949521], [2.066871, 8.258678, 1.806101], [2.065201, 5.551982, 2.775931], [0.011437, 7.329989, 3.805873], [0.012015, 4.566101, 4.41257], [2.04245, 6.478562, 15.314004], [4.100198, 8.28547, 14.006377], [-0.005241, 5.520393, 13.394127], [2.04843, 7.297152, 12.372194], [2.049863, 4.602294, 11.399989], [-0.00188, 6.411197, 10.520279], [2.051176, 8.2201, 9.64057], [2.05261, 5.525242, 8.668365], [4.106281, 7.302001, 7.646432], [0.000841, 4.536924, 7.034182], [2.05859, 6.343831, 5.726555]]}, "relaxed_by_dft_angstrom": {"symbols": ["Ag", "Ag", "Ag", "Ag", "Ag", "Ag", "Ag", "Ag", "Ag", "Ag", "Ag", "Ag", "Ag", "Ag", "Ag", "Ag", "Ag", "Ag", "Ag", "Ag", "Ag", "Ag", "Ag", "Ag", "Ag", "Ag", "Ag", "Ag", "Ag", "Ag", "Ag", "Ag", "Ag", "Ag", "Ag", "Ag", "Ag", "Ag", "Ag", "Ag", "Ag", "Ag", "Ag", "Ag", "Ag", "Ag", "Ag", "Ag", "Ag", "Ag", "Ag", "Ag", "Ag", "Ag", "Ag", "Ag", "Ag", "Ag", "Ag", "Ag", "Ag", "Ag", "Ag", "Ag", "Ag", "Ag", "Ag", "Ag", "Ag", "Ag", "Ag", "Ag", "Ag", "Ag", "Ag", "Ag", "Ag", "Ag", "Ag", "Ag", "Ag", "Ag", "Ag", "Ag", "Ag", "Ag", "Ag", "Ag"], "cell": [[8.2096, 0.0, 0.0], [0.0, 9.178612, 0.0], [-2.086607, -0.99435, 21.018016]], "positions": [[4.089024, 8.256293, 16.627989], [6.142003, 0.903099, 17.234686], [4.088238, 2.681106, 18.264628], [4.086568, -0.025591, 19.234458], [6.138613, 1.785437, 20.091038], [6.138216, -0.969937, 21.029287], [2.067226, 1.858345, 0.949521], [4.119271, 3.669373, 1.806101], [4.117601, 0.962676, 2.775931], [2.063837, 2.740683, 3.805873], [2.064415, -0.023205, 4.41257], [4.09485, 1.889257, 15.314004], [6.152598, 3.696164, 14.006377], [2.047159, 0.931087, 13.394127], [4.10083, 2.707846, 12.372194], [4.102263, 0.012988, 11.399989], [2.05052, 1.821891, 10.520279], [4.103576, 3.630794, 9.64057], [4.10501, 0.935936, 8.668365], [6.158681, 2.712695, 7.646432], [2.053241, -0.052382, 7.034182], [4.11099, 1.754525, 5.726555], [6.141424, 3.666987, 16.627989], [-0.015197, 5.492405, 17.234686], [6.140638, 7.270412, 18.264628], [6.138968, 4.563715, 19.234458], [-0.018587, 6.374743, 20.091038], [-0.018984, 3.619369, 21.029287], [4.119626, 6.447651, 0.949521], [6.171671, 8.258679, 1.806101], [6.170001, 5.551982, 2.775931], [4.116237, 7.329989, 3.805873], [4.116815, 4.566101, 4.41257], [6.14725, 6.478563, 15.314004], [-0.004602, 8.28547, 14.006377], [4.099559, 5.520393, 13.394127], [6.15323, 7.297152, 12.372194], [6.154663, 4.602294, 11.399989], [4.10292, 6.411197, 10.520279], [6.155976, 8.2201, 9.64057], [6.15741, 5.525242, 8.668365], [0.001481, 7.302001, 7.646432], [4.105641, 4.536924, 7.034182], [6.16339, 6.343831, 5.726555], [-0.015776, 8.256293, 16.627989], [2.037203, 0.903099, 17.234686], [-0.016562, 2.681106, 18.264628], [-0.018232, -0.025591, 19.234458], [2.033813, 1.785437, 20.091038], [2.033416, -0.969937, 21.029287], [6.172026, 1.858345, 0.949521], [0.014471, 3.669373, 1.806101], [0.012801, 0.962676, 2.775931], [6.168637, 2.740683, 3.805873], [6.169215, -0.023205, 4.41257], [-0.00995, 1.889257, 15.314004], [2.047798, 3.696164, 14.006377], [6.151959, 0.931087, 13.394127], [-0.00397, 2.707846, 12.372194], [-0.002537, 0.012988, 11.399989], [6.15532, 1.821891, 10.520279], [-0.001224, 3.630794, 9.64057], [0.00021, 0.935936, 8.668365], [2.053881, 2.712695, 7.646432], [6.158041, -0.052382, 7.034182], [0.00619, 1.754525, 5.726555], [2.036624, 3.666987, 16.627989], [4.089603, 5.492405, 17.234686], [2.035838, 7.270412, 18.264628], [2.034168, 4.563715, 19.234458], [4.086213, 6.374743, 20.091038], [4.085816, 3.619369, 21.029287], [0.014826, 6.447651, 0.949521], [2.066871, 8.258679, 1.806101], [2.065201, 5.551982, 2.775931], [0.011437, 7.329989, 3.805873], [0.012015, 4.566101, 4.41257], [2.04245, 6.478563, 15.314004], [4.100198, 8.28547, 14.006377], [-0.005241, 5.520393, 13.394127], [2.04843, 7.297152, 12.372194], [2.049863, 4.602294, 11.399989], [-0.00188, 6.411197, 10.520279], [2.051176, 8.2201, 9.64057], [2.05261, 5.525242, 8.668365], [4.106281, 7.302001, 7.646432], [0.000841, 4.536924, 7.034182], [2.05859, 6.343831, 5.726555]]}}, {"cell": "Σ5(210) tilt boundary with one Ba", "site": "in place of one Ag, with the grains slid, 16 neighbours at 3.16–3.93 Å and the next at 4.30", "energy_from_the_grain_eV": -1.599, "k_mesh": [4, 4, 2], "energy_eV": -667502.3541417085, "stress_GPa": [[-0.8323, -0.0005, -0.0715], [-0.0005, -0.5989, 0.2474], [-0.0715, 0.2474, -1.6837]], "total_site_moment_bohr_magnetons": 0.0, "start_made_by": "relaxation in the learned potential PET-OMat", "start_angstrom": {"symbols": ["Ag", "Ag", "Ag", "Ag", "Ag", "Ag", "Ag", "Ag", "Ag", "Ag", "Ag", "Ag", "Ag", "Ag", "Ag", "Ag", "Ag", "Ag", "Ag", "Ag", "Ag", "Ag", "Ag", "Ag", "Ag", "Ag", "Ag", "Ag", "Ag", "Ag", "Ag", "Ag", "Ag", "Ag", "Ag", "Ag", "Ag", "Ag", "Ag", "Ag", "Ag", "Ag", "Ag", "Ag", "Ag", "Ag", "Ag", "Ag", "Ag", "Ag", "Ag", "Ag", "Ag", "Ag", "Ag", "Ag", "Ag", "Ag", "Ag", "Ag", "Ag", "Ag", "Ag", "Ag", "Ag", "Ag", "Ag", "Ag", "Ag", "Ag", "Ag", "Ag", "Ag", "Ag", "Ag", "Ag", "Ag", "Ag", "Ba", "Ag", "Ag", "Ag", "Ag", "Ag", "Ag", "Ag", "Ag", "Ag"], "cell": [[8.2096, 0.0, 0.0], [0.0, 9.178612, 0.0], [-2.086607, -0.99435, 21.018016]], "positions": [[4.086105, 7.320133, 16.763195], [6.139012, 0.249086, 17.502733], [4.085569, 2.019591, 18.479905], [4.080806, -0.68992, 19.291644], [6.166543, 1.21118, 20.220401], [6.140904, -1.545048, 21.089922], [2.060596, 1.296476, 1.028722], [4.129494, 3.165835, 1.944065], [4.132603, 0.447165, 2.784667], [2.048184, 2.271509, 3.762369], [2.095398, -0.49389, 4.503011], [4.089906, 4.520612, 15.194158], [6.660702, 4.112483, 14.229317], [1.751129, 1.637691, 13.002035], [4.087268, 3.402027, 12.58312], [4.108343, 0.789081, 11.36405], [2.04959, 2.481187, 10.299851], [4.096248, 4.2933, 9.909448], [4.063714, 1.861489, 8.419995], [6.424975, 3.229319, 6.797648], [2.156862, 0.351289, 7.041517], [4.098588, 1.49961, 5.507647], [6.004948, 3.057936, 16.721606], [-0.012282, 4.925626, 16.756069], [6.285764, 6.604803, 18.288932], [6.235056, 3.94843, 19.389826], [-0.023553, 5.788698, 20.210867], [-0.023769, 3.038708, 21.196206], [4.106451, 5.891449, 1.041315], [6.204054, 7.743331, 1.938599], [6.190231, 5.043619, 2.891738], [4.123735, 6.88743, 3.694734], [4.1161, 4.125018, 4.596218], [6.185861, 6.771524, 15.083116], [-0.019726, 8.819569, 14.023744], [4.094663, 6.351898, 13.227082], [6.101794, 8.056181, 12.327142], [6.124855, 5.264506, 11.518322], [4.104016, 7.0574, 10.48488], [6.051974, 8.812833, 9.612408], [6.13093, 6.018115, 8.672428], [-0.033046, 7.977601, 7.730225], [4.098493, 4.656833, 7.265863], [5.936249, 6.082316, 5.679141], [-0.013568, 7.845683, 16.596337], [2.038051, 0.253387, 17.50065], [-0.018724, 2.130962, 18.315663], [-0.013324, -0.635147, 19.339856], [2.003708, 1.211409, 20.23306], [2.03043, -1.553089, 21.109256], [6.174568, 1.306117, 0.972994], [-0.004089, 3.144183, 1.928522], [-0.002662, 0.397849, 2.806235], [6.173044, 2.254962, 3.773295], [6.131549, -0.509599, 4.575081], [-0.016747, 1.947838, 15.428678], [1.516619, 4.121234, 14.233095], [6.422546, 1.645154, 12.960385], [-0.011246, 3.49731, 11.974233], [-0.005926, 0.560341, 11.144781], [6.172059, 2.483623, 10.219289], [0.036322, 4.252706, 9.371278], [0.043813, 1.575495, 8.474627], [1.828559, 3.173219, 6.727449], [6.062328, 0.46956, 7.079918], [0.00943, 1.269559, 5.532792], [2.174743, 3.051482, 16.713521], [4.085076, 4.775265, 17.841139], [1.890845, 6.607909, 18.300917], [1.928825, 3.943108, 19.376655], [4.090369, 5.827872, 20.308597], [4.084808, 3.078725, 21.157952], [0.02222, 5.902011, 1.085533], [2.037361, 7.726364, 1.901776], [2.037705, 5.043331, 2.91639], [0.011839, 6.829583, 3.982648], [-0.006555, 4.025081, 4.60849], [1.996413, 6.782802, 15.073882], [4.102815, 9.905246, 14.91241], [-0.014223, 6.217449, 13.168145], [2.090131, 8.06208, 12.329187], [2.066433, 5.273675, 11.516671], [-0.001668, 6.97207, 10.409296], [2.157702, 8.836459, 9.617047], [2.106695, 6.089194, 8.666998], [4.1595, 7.647125, 7.467413], [0.040107, 5.385547, 6.923654], [2.325022, 6.142089, 5.684335]]}, "relaxed_by_dft_angstrom": {"symbols": ["Ag", "Ag", "Ag", "Ag", "Ag", "Ag", "Ag", "Ag", "Ag", "Ag", "Ag", "Ag", "Ag", "Ag", "Ag", "Ag", "Ag", "Ag", "Ag", "Ag", "Ag", "Ag", "Ag", "Ag", "Ag", "Ag", "Ag", "Ag", "Ag", "Ag", "Ag", "Ag", "Ag", "Ag", "Ag", "Ag", "Ag", "Ag", "Ag", "Ag", "Ag", "Ag", "Ag", "Ag", "Ag", "Ag", "Ag", "Ag", "Ag", "Ag", "Ag", "Ag", "Ag", "Ag", "Ag", "Ag", "Ag", "Ag", "Ag", "Ag", "Ag", "Ag", "Ag", "Ag", "Ag", "Ag", "Ag", "Ag", "Ag", "Ag", "Ag", "Ag", "Ag", "Ag", "Ag", "Ag", "Ag", "Ag", "Ba", "Ag", "Ag", "Ag", "Ag", "Ag", "Ag", "Ag", "Ag", "Ag"], "cell": [[8.2096, 0.0, 0.0], [0.0, 9.178612, 0.0], [-2.086607, -0.99435, 21.018016]], "positions": [[4.086105, 7.320133, 16.763195], [6.139012, 0.249086, 17.502733], [4.085569, 2.019591, 18.479905], [4.080806, -0.68992, 19.291644], [6.166543, 1.21118, 20.220401], [6.140904, -1.545048, 21.089922], [2.060596, 1.296476, 1.028722], [4.129494, 3.165835, 1.944065], [4.132603, 0.447165, 2.784667], [2.048184, 2.271509, 3.762369], [2.095398, -0.49389, 4.503011], [4.089906, 4.520612, 15.194158], [6.660702, 4.112483, 14.229317], [1.751129, 1.637691, 13.002035], [4.087268, 3.402027, 12.58312], [4.108343, 0.789081, 11.36405], [2.04959, 2.481187, 10.299851], [4.096248, 4.2933, 9.909448], [4.063714, 1.861489, 8.419995], [6.424975, 3.229319, 6.797648], [2.156862, 0.351289, 7.041517], [4.098588, 1.49961, 5.507647], [6.004948, 3.057936, 16.721606], [-0.012282, 4.925626, 16.756069], [6.285764, 6.604803, 18.288932], [6.235056, 3.94843, 19.389826], [-0.023553, 5.788698, 20.210867], [-0.023769, 3.038708, 21.196206], [4.106451, 5.891449, 1.041315], [6.204054, 7.743331, 1.938599], [6.190231, 5.043619, 2.891738], [4.123735, 6.88743, 3.694734], [4.1161, 4.125018, 4.596218], [6.185861, 6.771524, 15.083116], [-0.019726, 8.819569, 14.023744], [4.094663, 6.351898, 13.227082], [6.101794, 8.056181, 12.327142], [6.124855, 5.264506, 11.518322], [4.104016, 7.0574, 10.48488], [6.051974, 8.812833, 9.612408], [6.13093, 6.018115, 8.672428], [-0.033046, 7.977601, 7.730225], [4.098493, 4.656833, 7.265863], [5.936249, 6.082316, 5.679141], [-0.013568, 7.845683, 16.596337], [2.038051, 0.253387, 17.50065], [-0.018724, 2.130962, 18.315663], [-0.013324, -0.635147, 19.339856], [2.003708, 1.211409, 20.23306], [2.03043, -1.553089, 21.109256], [6.174568, 1.306117, 0.972994], [-0.004089, 3.144183, 1.928522], [-0.002662, 0.397849, 2.806235], [6.173044, 2.254962, 3.773295], [6.131549, -0.509599, 4.575081], [-0.016747, 1.947838, 15.428678], [1.516619, 4.121234, 14.233095], [6.422546, 1.645154, 12.960385], [-0.011246, 3.49731, 11.974233], [-0.005926, 0.560341, 11.144781], [6.172059, 2.483623, 10.219289], [0.036322, 4.252706, 9.371278], [0.043813, 1.575495, 8.474627], [1.828559, 3.173219, 6.727449], [6.062328, 0.46956, 7.079918], [0.00943, 1.269559, 5.532792], [2.174743, 3.051482, 16.713521], [4.085076, 4.775265, 17.841139], [1.890845, 6.607909, 18.300917], [1.928825, 3.943108, 19.376655], [4.090369, 5.827872, 20.308597], [4.084808, 3.078725, 21.157952], [0.02222, 5.902011, 1.085533], [2.037361, 7.726364, 1.901776], [2.037705, 5.043331, 2.91639], [0.011839, 6.829583, 3.982648], [-0.006555, 4.025081, 4.60849], [1.996413, 6.782802, 15.073882], [4.102815, 9.905246, 14.91241], [-0.014223, 6.217449, 13.168145], [2.090131, 8.06208, 12.329187], [2.066433, 5.273675, 11.516671], [-0.001668, 6.97207, 10.409296], [2.157702, 8.836459, 9.617047], [2.106695, 6.089194, 8.666998], [4.1595, 7.647125, 7.467413], [0.040107, 5.385547, 6.923654], [2.325022, 6.142089, 5.684335]]}}, {"cell": "Σ5(210) tilt boundary with one Ba", "site": "in place of one Ag, with the grains slid, 3 neighbours at 3.09–3.11 Å and the next at 3.33", "energy_from_the_grain_eV": -1.453, "k_mesh": [4, 4, 2], "energy_eV": -667502.1928714598, "stress_GPa": [[-0.6623, 0.0156, -0.0514], [0.0156, -0.6971, -0.7438], [-0.0514, -0.7438, -1.7863]], "total_site_moment_bohr_magnetons": 0.0, "start_made_by": "relaxation in the learned potential PET-OMat", "start_angstrom": {"symbols": ["Ag", "Ag", "Ag", "Ag", "Ag", "Ag", "Ag", "Ag", "Ag", "Ag", "Ag", "Ag", "Ag", "Ag", "Ag", "Ag", "Ag", "Ag", "Ag", "Ag", "Ag", "Ag", "Ag", "Ag", "Ag", "Ag", "Ag", "Ag", "Ag", "Ag", "Ag", "Ag", "Ag", "Ag", "Ag", "Ag", "Ag", "Ag", "Ag", "Ag", "Ag", "Ag", "Ag", "Ag", "Ba", "Ag", "Ag", "Ag", "Ag", "Ag", "Ag", "Ag", "Ag", "Ag", "Ag", "Ag", "Ag", "Ag", "Ag", "Ag", "Ag", "Ag", "Ag", "Ag", "Ag", "Ag", "Ag", "Ag", "Ag", "Ag", "Ag", "Ag", "Ag", "Ag", "Ag", "Ag", "Ag", "Ag", "Ag", "Ag", "Ag", "Ag", "Ag", "Ag", "Ag", "Ag", "Ag", "Ag"], "cell": [[8.2096, 0.0, 0.0], [0.0, 9.178612, 0.0], [-2.086607, -0.99435, 21.018016]], "positions": [[4.088549, 8.583463, 16.619881], [5.802131, 1.416361, 17.585168], [4.09057, 3.310311, 18.648771], [4.087532, 0.312746, 19.459251], [6.193845, 2.230802, 20.222332], [6.176715, -0.550429, 21.119559], [2.06718, 2.239657, 1.077313], [4.091154, 4.027812, 1.867705], [4.121119, 1.309179, 2.849343], [2.073514, 3.058288, 4.047962], [2.059954, 0.300028, 4.434699], [4.099138, 1.703682, 15.138686], [6.250798, 3.020824, 13.917865], [2.061847, 0.254606, 13.139952], [4.101275, 2.165922, 12.294928], [4.100585, -0.581483, 11.293316], [2.072157, 1.27684, 10.423484], [4.096882, 3.100203, 9.504173], [4.095056, 0.429928, 8.595252], [6.167975, 2.284489, 7.657946], [2.028205, -0.49072, 6.954653], [4.142821, 1.500484, 5.810582], [5.633459, 3.934513, 16.43513], [-0.016866, 6.178051, 17.404319], [6.173872, 7.827829, 18.334077], [6.224843, 5.027652, 19.189513], [-0.016381, 6.845241, 20.165375], [-0.017511, 4.060156, 21.052545], [4.097067, 6.830615, 1.018695], [6.173172, 8.625296, 1.811475], [6.17547, 5.955373, 2.85905], [4.070753, 7.635595, 3.960089], [4.139797, 4.879692, 4.410677], [6.096871, 6.571011, 15.50512], [-0.007915, 7.318422, 13.86901], [4.094513, 4.907773, 13.871866], [6.014556, 6.639292, 12.330189], [6.056443, 4.009369, 11.277043], [4.101973, 5.861986, 10.413075], [6.153993, 7.702734, 9.563982], [6.14389, 5.043475, 8.584747], [-0.000316, 6.866323, 7.645998], [4.103292, 4.098861, 6.923142], [6.17151, 6.170056, 5.787706], [-0.010691, 9.807515, 15.725519], [2.378323, 1.420342, 17.585035], [-0.016082, 3.177877, 18.165898], [-0.016267, 0.466107, 19.212526], [1.980606, 2.231733, 20.222224], [1.995659, -0.550974, 21.119652], [6.170678, 2.269123, 1.084591], [0.040664, 4.028984, 1.864974], [0.007626, 1.315482, 2.849537], [6.158168, 3.005866, 4.022566], [6.170519, 0.199396, 4.404475], [-0.002387, 4.294101, 15.501766], [1.943764, 3.012681, 13.914467], [6.133669, 0.2553, 13.139693], [-0.008212, 2.040461, 12.189337], [-0.004484, -0.630157, 11.355696], [6.130586, 1.272886, 10.419636], [0.004806, 3.145103, 9.552521], [0.006323, 0.442993, 8.658899], [2.044005, 2.265757, 7.620424], [6.178674, -0.455028, 6.972088], [-0.023974, 1.518231, 5.804651], [2.575432, 3.932293, 16.42143], [4.092897, 5.997714, 17.487971], [2.003018, 7.827352, 18.332369], [1.952058, 5.026838, 19.185455], [4.085569, 6.737142, 20.190688], [4.084267, 4.065148, 21.226774], [0.036462, 6.831683, 1.015195], [2.064446, 8.602955, 1.874624], [2.059638, 5.875596, 2.828025], [0.05687, 7.621609, 3.978596], [-0.013918, 4.848221, 4.419002], [2.091893, 6.571607, 15.508541], [4.096842, 7.807131, 14.031812], [-0.005562, 4.776516, 12.867649], [2.181698, 6.642396, 12.328903], [2.148411, 4.013568, 11.283549], [-0.002338, 5.889885, 10.379418], [2.051131, 7.702144, 9.562916], [2.063601, 5.037595, 8.586521], [4.106268, 6.870935, 7.619239], [-0.000227, 4.111961, 6.95078], [2.05238, 6.104949, 5.788588]]}, "relaxed_by_dft_angstrom": {"symbols": ["Ag", "Ag", "Ag", "Ag", "Ag", "Ag", "Ag", "Ag", "Ag", "Ag", "Ag", "Ag", "Ag", "Ag", "Ag", "Ag", "Ag", "Ag", "Ag", "Ag", "Ag", "Ag", "Ag", "Ag", "Ag", "Ag", "Ag", "Ag", "Ag", "Ag", "Ag", "Ag", "Ag", "Ag", "Ag", "Ag", "Ag", "Ag", "Ag", "Ag", "Ag", "Ag", "Ag", "Ag", "Ba", "Ag", "Ag", "Ag", "Ag", "Ag", "Ag", "Ag", "Ag", "Ag", "Ag", "Ag", "Ag", "Ag", "Ag", "Ag", "Ag", "Ag", "Ag", "Ag", "Ag", "Ag", "Ag", "Ag", "Ag", "Ag", "Ag", "Ag", "Ag", "Ag", "Ag", "Ag", "Ag", "Ag", "Ag", "Ag", "Ag", "Ag", "Ag", "Ag", "Ag", "Ag", "Ag", "Ag"], "cell": [[8.2096, 0.0, 0.0], [0.0, 9.178612, 0.0], [-2.086607, -0.99435, 21.018016]], "positions": [[4.08669, 8.580557, 16.629831], [5.825032, 1.406097, 17.577621], [4.089617, 3.283849, 18.636978], [4.086513, 0.31446, 19.445457], [6.192284, 2.225257, 20.221528], [6.17516, -0.552858, 21.120514], [2.06697, 2.240328, 1.076198], [4.091493, 4.029695, 1.873103], [4.121054, 1.322798, 2.849486], [2.076017, 3.075912, 4.076915], [2.05864, 0.313596, 4.428121], [4.099755, 1.685724, 15.138517], [6.244484, 3.01448, 13.91325], [2.06039, 0.255016, 13.139843], [4.101201, 2.163634, 12.284239], [4.100058, -0.581444, 11.293308], [2.066697, 1.277754, 10.417506], [4.098308, 3.103693, 9.508937], [4.095127, 0.424624, 8.592985], [6.169071, 2.284731, 7.656758], [2.034282, -0.495396, 6.939516], [4.13933, 1.507397, 5.813145], [5.633184, 3.923933, 16.425233], [-0.016167, 6.153763, 17.405556], [6.179745, 7.818213, 18.325264], [6.216366, 5.016492, 19.193479], [-0.016947, 6.839007, 20.164591], [-0.016244, 4.059289, 21.057844], [4.099575, 6.832457, 1.020904], [6.172802, 8.627235, 1.811917], [6.175861, 5.970803, 2.854135], [4.073339, 7.650948, 3.987682], [4.142897, 4.89296, 4.410849], [6.099446, 6.569045, 15.507738], [-0.006669, 7.335449, 13.878314], [4.098257, 4.915046, 13.859221], [6.013968, 6.639405, 12.338417], [6.059373, 4.016507, 11.283982], [4.102078, 5.860619, 10.417661], [6.154428, 7.702461, 9.562584], [6.142915, 5.039172, 8.577328], [-0.000295, 6.864435, 7.63506], [4.100762, 4.094523, 6.914393], [6.168793, 6.177764, 5.783809], [-0.013113, 9.8071, 15.726902], [2.352827, 1.408787, 17.577606], [-0.01614, 3.179742, 18.168028], [-0.016674, 0.459667, 19.210279], [1.982211, 2.22785, 20.222607], [1.996742, -0.551709, 21.121704], [6.171023, 2.271337, 1.08051], [0.042174, 4.033371, 1.86446], [0.00692, 1.33213, 2.848488], [6.155056, 3.022254, 4.037439], [6.171182, 0.216549, 4.400176], [-0.004025, 4.270869, 15.5032], [1.952803, 3.010428, 13.912613], [6.137632, 0.255944, 13.136132], [-0.006041, 2.042462, 12.195889], [-0.003577, -0.630294, 11.352181], [6.136805, 1.275587, 10.413682], [0.003891, 3.144122, 9.555442], [0.006382, 0.435354, 8.643495], [2.042552, 2.264634, 7.624233], [6.172604, -0.458448, 6.957822], [-0.021382, 1.522441, 5.807732], [2.569091, 3.921187, 16.416788], [4.093631, 5.981745, 17.484864], [1.997316, 7.817575, 18.32674], [1.961003, 5.017814, 19.190164], [4.086067, 6.740138, 20.185995], [4.08343, 4.061918, 21.21963], [0.034055, 6.833301, 1.01831], [2.064317, 8.60505, 1.872157], [2.058822, 5.895846, 2.8341], [0.055154, 7.634022, 4.021333], [-0.018204, 4.857257, 4.414643], [2.091385, 6.567901, 15.509537], [4.099021, 7.819738, 14.04177], [-0.005076, 4.789498, 12.879317], [2.185071, 6.641343, 12.338846], [2.145338, 4.017036, 11.288691], [-0.003454, 5.889108, 10.377838], [2.05028, 7.70006, 9.562893], [2.063228, 5.033137, 8.582011], [4.106747, 6.866608, 7.625853], [0.000807, 4.107361, 6.938336], [2.054775, 6.104076, 5.789711]]}}, {"cell": "Σ5(210) tilt boundary with one Ba", "site": "in place of one Ag, 0.7 Å from site 2, 15 neighbours at 3.09–3.59 Å and the next at 4.14", "energy_from_the_grain_eV": -1.407, "k_mesh": [4, 4, 2], "energy_eV": -667502.2165599632, "stress_GPa": [[-0.1301, 0.021, -0.0358], [0.021, -0.5601, 0.2311], [-0.0358, 0.2311, -1.2368]], "total_site_moment_bohr_magnetons": 0.0, "start_made_by": "relaxation in the learned potential PET-OMat", "start_angstrom": {"symbols": ["Ag", "Ag", "Ag", "Ag", "Ag", "Ag", "Ag", "Ag", "Ag", "Ba", "Ag", "Ag", "Ag", "Ag", "Ag", "Ag", "Ag", "Ag", "Ag", "Ag", "Ag", "Ag", "Ag", "Ag", "Ag", "Ag", "Ag", "Ag", "Ag", "Ag", "Ag", "Ag", "Ag", "Ag", "Ag", "Ag", "Ag", "Ag", "Ag", "Ag", "Ag", "Ag", "Ag", "Ag", "Ag", "Ag", "Ag", "Ag", "Ag", "Ag", "Ag", "Ag", "Ag", "Ag", "Ag", "Ag", "Ag", "Ag", "Ag", "Ag", "Ag", "Ag", "Ag", "Ag", "Ag", "Ag", "Ag", "Ag", "Ag", "Ag", "Ag", "Ag", "Ag", "Ag", "Ag", "Ag", "Ag", "Ag", "Ag", "Ag", "Ag", "Ag", "Ag", "Ag", "Ag", "Ag", "Ag", "Ag"], "cell": [[8.2096, 0.0, 0.0], [0.0, 9.178612, 0.0], [-2.086607, -0.99435, 21.018016]], "positions": [[4.085877, 8.395754, 16.63394], [6.146964, 1.031073, 17.232387], [4.086651, 2.803941, 18.193958], [4.085793, 0.146508, 19.227626], [6.144798, 1.961843, 20.067505], [6.139125, -0.765709, 20.974525], [2.065046, 2.080823, 0.939516], [4.153524, 3.879121, 1.791638], [4.151966, 1.090994, 2.748465], [2.062078, 3.076578, 4.38121], [2.062009, -0.09048, 4.436495], [4.098713, 1.879465, 15.306756], [6.152579, 3.529408, 13.979755], [2.047123, 0.752635, 13.465431], [4.106558, 2.537672, 12.372911], [4.100803, -0.178854, 11.457538], [2.052218, 1.631963, 10.605291], [4.108292, 3.459555, 9.630449], [4.097332, 0.723214, 8.784076], [6.157344, 2.533378, 7.760385], [2.053143, -0.219546, 7.079725], [4.238119, 1.371783, 5.954098], [6.144178, 3.784128, 16.578515], [-0.015978, 5.620408, 17.193832], [6.135967, 7.416744, 18.236057], [6.164494, 4.715638, 19.155152], [-0.01941, 6.557615, 20.018956], [-0.020188, 3.78029, 21.009975], [4.066904, 6.647495, 0.818926], [6.169686, 8.482683, 1.700266], [6.168364, 5.808817, 2.428461], [4.150589, 7.538064, 3.626125], [4.511614, 4.975076, 4.38087], [6.14143, 6.473474, 15.325072], [-0.007236, 8.107437, 14.027618], [4.096796, 5.345824, 13.446278], [6.153356, 7.099049, 12.416422], [6.156046, 4.427492, 11.390732], [4.091233, 6.212467, 10.562427], [6.157163, 8.000723, 9.7307], [6.158304, 5.335205, 8.677613], [0.054322, 7.095706, 7.747221], [4.113848, 4.312676, 6.953223], [6.162492, 6.476657, 5.946373], [-0.017818, 8.386132, 16.621155], [2.029312, 1.032863, 17.229587], [-0.016891, 2.824964, 18.230503], [-0.018613, 0.145927, 19.202812], [2.026627, 1.961535, 20.067364], [2.030355, -0.765203, 20.975008], [6.170856, 2.075948, 0.941877], [-0.023663, 3.880929, 1.791795], [-0.023806, 1.090556, 2.747304], [6.167442, 2.768392, 3.938392], [6.169148, 0.000895, 4.458117], [-0.012486, 1.885995, 15.310955], [2.050767, 3.520053, 13.978046], [6.15507, 0.758145, 13.448417], [-0.00611, 2.539005, 12.373852], [0.002204, -0.178036, 11.454628], [6.156871, 1.634216, 10.575241], [-0.002376, 3.460372, 9.631295], [0.010649, 0.724982, 8.783974], [2.055341, 2.505798, 7.787781], [6.161996, -0.264868, 7.170827], [-0.124157, 1.381936, 5.956765], [2.030528, 3.786403, 16.576388], [4.088996, 5.613356, 17.216273], [2.037374, 7.416908, 18.237044], [2.00838, 4.715233, 19.154499], [4.085704, 6.537424, 20.031738], [4.084984, 3.782638, 20.860064], [0.06433, 6.647194, 0.819411], [2.065535, 8.529457, 1.724555], [2.065182, 5.841444, 2.730383], [-0.023548, 7.536654, 3.624099], [-0.388374, 4.975807, 4.382611], [2.049901, 6.477873, 15.32587], [4.105207, 8.112498, 14.036107], [0.000655, 5.343768, 13.449743], [2.051574, 7.110925, 12.41403], [2.051689, 4.423642, 11.388378], [0.013067, 6.212528, 10.56413], [2.052997, 8.011196, 9.690067], [2.054126, 5.29926, 8.637216], [4.055714, 7.098022, 7.745291], [-0.005232, 4.310778, 6.954735], [2.058662, 6.322958, 5.697041]]}, "relaxed_by_dft_angstrom": {"symbols": ["Ag", "Ag", "Ag", "Ag", "Ag", "Ag", "Ag", "Ag", "Ag", "Ba", "Ag", "Ag", "Ag", "Ag", "Ag", "Ag", "Ag", "Ag", "Ag", "Ag", "Ag", "Ag", "Ag", "Ag", "Ag", "Ag", "Ag", "Ag", "Ag", "Ag", "Ag", "Ag", "Ag", "Ag", "Ag", "Ag", "Ag", "Ag", "Ag", "Ag", "Ag", "Ag", "Ag", "Ag", "Ag", "Ag", "Ag", "Ag", "Ag", "Ag", "Ag", "Ag", "Ag", "Ag", "Ag", "Ag", "Ag", "Ag", "Ag", "Ag", "Ag", "Ag", "Ag", "Ag", "Ag", "Ag", "Ag", "Ag", "Ag", "Ag", "Ag", "Ag", "Ag", "Ag", "Ag", "Ag", "Ag", "Ag", "Ag", "Ag", "Ag", "Ag", "Ag", "Ag", "Ag", "Ag", "Ag", "Ag"], "cell": [[8.2096, 0.0, 0.0], [0.0, 9.178612, 0.0], [-2.086607, -0.99435, 21.018016]], "positions": [[4.085608, 8.394836, 16.620479], [6.145599, 1.030344, 17.225682], [4.086935, 2.807331, 18.192284], [4.085393, 0.14427, 19.221542], [6.144195, 1.960646, 20.06109], [6.138711, -0.762912, 20.977436], [2.065777, 2.083231, 0.94548], [4.149624, 3.877319, 1.792634], [4.153388, 1.103044, 2.750508], [2.06181, 3.074459, 4.397069], [2.065712, -0.078266, 4.430573], [4.097498, 1.866244, 15.307911], [6.153349, 3.51594, 13.980179], [2.048576, 0.737419, 13.477836], [4.106416, 2.531065, 12.375605], [4.102077, -0.177818, 11.455068], [2.052273, 1.632318, 10.607376], [4.108047, 3.460232, 9.634907], [4.097179, 0.725876, 8.77841], [6.156552, 2.543796, 7.757078], [2.051712, -0.207618, 7.068905], [4.245362, 1.383809, 5.951503], [6.142397, 3.787573, 16.572764], [-0.017183, 5.621124, 17.188139], [6.133648, 7.419474, 18.228739], [6.162375, 4.716622, 19.156139], [-0.019889, 6.563317, 20.017565], [-0.020114, 3.782067, 21.006866], [4.068064, 6.645789, 0.824716], [6.170985, 8.481243, 1.706487], [6.17008, 5.808689, 2.441054], [4.150799, 7.543829, 3.638811], [4.493874, 4.975258, 4.375746], [6.138864, 6.457545, 15.320581], [-0.007223, 8.092793, 14.026579], [4.097524, 5.329411, 13.454837], [6.15513, 7.090415, 12.415972], [6.156308, 4.424964, 11.387847], [4.093927, 6.214446, 10.567103], [6.156941, 8.000596, 9.729558], [6.157786, 5.338971, 8.672887], [0.05608, 7.101873, 7.738545], [4.113193, 4.320246, 6.947848], [6.160385, 6.472014, 5.935127], [-0.017065, 8.389639, 16.613334], [2.029436, 1.031164, 17.225642], [-0.019245, 2.831356, 18.226211], [-0.018669, 0.148857, 19.202376], [2.026844, 1.96094, 20.060562], [2.031052, -0.762909, 20.977207], [6.171006, 2.079011, 0.939871], [-0.018765, 3.878681, 1.794326], [-0.023906, 1.10307, 2.75059], [6.16966, 2.7851, 3.946995], [6.169361, 0.005752, 4.456311], [-0.01268, 1.877222, 15.312007], [2.050584, 3.506934, 13.982673], [6.154894, 0.741541, 13.46102], [-0.005903, 2.530572, 12.374574], [-0.000391, -0.178664, 11.452986], [6.155936, 1.632906, 10.575056], [-0.002322, 3.461661, 9.636727], [0.009426, 0.729576, 8.780583], [2.054414, 2.519279, 7.788518], [6.162836, -0.266342, 7.163104], [-0.131783, 1.396779, 5.954474], [2.031252, 3.787174, 16.575903], [4.0886, 5.612193, 17.21809], [2.038625, 7.418267, 18.228983], [2.010039, 4.717371, 19.158374], [4.086145, 6.541021, 20.034443], [4.085355, 3.78392, 20.868433], [0.06332, 6.645472, 0.82311], [2.065318, 8.522489, 1.725302], [2.064022, 5.833702, 2.735629], [-0.019448, 7.544739, 3.639292], [-0.369414, 4.979278, 4.380194], [2.050513, 6.46104, 15.320473], [4.105581, 8.094974, 14.030996], [0.002345, 5.328822, 13.459473], [2.049764, 7.106146, 12.4123], [2.05043, 4.423527, 11.391045], [0.009427, 6.214373, 10.564804], [2.052473, 8.013966, 9.688773], [2.05445, 5.303683, 8.642179], [4.053188, 7.105419, 7.742295], [-0.004514, 4.316388, 6.949741], [2.060261, 6.331374, 5.701419]]}}, {"cell": "Σ5(210) tilt boundary with one Ba", "site": "interstitial, 15 neighbours at 3.10–3.50 Å and the next at 4.12", "energy_from_the_grain_eV": -1.284, "k_mesh": [4, 4, 2], "energy_eV": -675105.8376429165, "stress_GPa": [[-1.1095, 0.0036, -0.0533], [0.0036, -1.7465, -0.1615], [-0.0533, -0.1615, -2.4628]], "total_site_moment_bohr_magnetons": 0.0, "start_made_by": "relaxation in the learned potential PET-OMat", "start_angstrom": {"symbols": ["Ag", "Ag", "Ag", "Ag", "Ag", "Ag", "Ag", "Ag", "Ag", "Ag", "Ag", "Ag", "Ag", "Ag", "Ag", "Ag", "Ag", "Ag", "Ag", "Ag", "Ag", "Ag", "Ag", "Ag", "Ag", "Ag", "Ag", "Ag", "Ag", "Ag", "Ag", "Ag", "Ag", "Ag", "Ag", "Ag", "Ag", "Ag", "Ag", "Ag", "Ag", "Ag", "Ag", "Ag", "Ag", "Ag", "Ag", "Ag", "Ag", "Ag", "Ag", "Ag", "Ag", "Ag", "Ag", "Ag", "Ag", "Ag", "Ag", "Ag", "Ag", "Ag", "Ag", "Ag", "Ag", "Ag", "Ag", "Ag", "Ag", "Ag", "Ag", "Ag", "Ag", "Ag", "Ag", "Ag", "Ag", "Ag", "Ag", "Ag", "Ag", "Ag", "Ag", "Ag", "Ag", "Ag", "Ag", "Ag", "Ba"], "cell": [[8.2096, 0.0, 0.0], [0.0, 9.178612, 0.0], [-2.086607, -0.99435, 21.018016]], "positions": [[4.057978, 8.039618, 16.5749], [6.135043, 0.765445, 17.526016], [4.057417, 2.518612, 18.234793], [4.033456, -0.207337, 19.173934], [6.136813, 1.654503, 20.12559], [6.125022, -1.142707, 20.896513], [2.071263, 1.70736, 0.864376], [4.106336, 3.537922, 1.754992], [4.125717, 0.787151, 2.586545], [2.060653, 2.620867, 3.6416], [2.049924, -0.168606, 4.163425], [4.092327, 1.96801, 15.157343], [6.145191, 3.882562, 13.932368], [2.037817, 1.353186, 13.116013], [4.080691, 3.074324, 12.21136], [4.059895, 0.341031, 11.317075], [2.042106, 2.195409, 10.308974], [4.059424, 4.004133, 9.50579], [4.060457, 1.209618, 8.538766], [6.145525, 2.222679, 10.284007], [2.042277, 0.076355, 6.857664], [3.993867, 1.444975, 5.401148], [6.135479, 3.436099, 16.551123], [-0.001134, 5.264144, 17.162757], [6.131657, 7.078597, 18.200895], [6.130229, 4.368209, 19.146608], [-0.028979, 6.176916, 19.969253], [-0.018209, 3.468729, 20.981416], [4.124276, 6.276958, 0.852338], [6.172415, 8.079439, 1.678894], [6.16283, 5.377244, 2.744223], [4.160708, 7.185517, 3.624863], [4.100292, 4.404133, 4.409594], [6.139804, 6.239398, 15.395094], [0.360926, 8.532452, 13.95577], [4.112584, 5.786689, 13.356045], [6.146337, 7.644832, 12.476867], [6.145212, 4.900224, 11.339353], [4.200811, 6.739986, 10.538165], [6.146108, 8.637048, 9.642466], [6.146247, 5.944786, 8.602006], [0.004545, 7.650738, 7.719082], [3.681824, 5.085652, 6.9631], [6.157024, 6.440858, 5.667265], [0.004152, 8.040156, 16.589672], [2.029647, 0.717981, 17.117818], [0.002057, 2.518647, 18.23375], [0.019638, -0.205115, 19.194474], [2.024325, 1.625424, 20.033961], [2.031775, -1.165459, 20.931116], [6.153564, 1.703348, 0.824518], [0.01309, 3.548721, 1.778246], [-0.0084, 0.795595, 2.567167], [6.160374, 2.587683, 3.586636], [6.169158, -0.141055, 4.278688], [-0.02357, 1.96967, 15.1569], [2.037887, 3.959909, 13.993437], [6.143213, -0.186974, 15.074945], [-0.001292, 3.072903, 12.208498], [0.021734, 0.337488, 11.321504], [6.144012, 1.315474, 12.930732], [0.025634, 4.005069, 9.505969], [0.024189, 1.210545, 8.54351], [2.038138, 2.857015, 7.284496], [6.146681, 0.035957, 6.918383], [0.108609, 1.455457, 5.391179], [2.031169, 3.446153, 16.559615], [4.062938, 5.264912, 17.161932], [2.032033, 7.078484, 18.204667], [2.031317, 4.379304, 19.163711], [4.083617, 6.18247, 19.980575], [4.072396, 3.464621, 20.988148], [-0.004438, 6.272949, 0.835651], [2.049189, 8.068924, 1.627868], [2.059146, 5.411855, 2.696523], [-0.046128, 7.178847, 3.618342], [0.016252, 4.402443, 4.420635], [2.03223, 6.46797, 15.302286], [3.722104, 8.534445, 13.943761], [-0.036062, 5.78678, 13.354564], [2.038341, 7.502291, 12.128117], [2.040519, 4.861898, 11.424682], [-0.117225, 6.73728, 10.535368], [2.042368, 8.610728, 9.575473], [2.047207, 5.963214, 8.91768], [4.078727, 7.643809, 7.71096], [0.406882, 5.100096, 6.969295], [2.052338, 6.593557, 5.409381], [6.154769, 3.208373, 6.925734]]}, "relaxed_by_dft_angstrom": {"symbols": ["Ag", "Ag", "Ag", "Ag", "Ag", "Ag", "Ag", "Ag", "Ag", "Ag", "Ag", "Ag", "Ag", "Ag", "Ag", "Ag", "Ag", "Ag", "Ag", "Ag", "Ag", "Ag", "Ag", "Ag", "Ag", "Ag", "Ag", "Ag", "Ag", "Ag", "Ag", "Ag", "Ag", "Ag", "Ag", "Ag", "Ag", "Ag", "Ag", "Ag", "Ag", "Ag", "Ag", "Ag", "Ag", "Ag", "Ag", "Ag", "Ag", "Ag", "Ag", "Ag", "Ag", "Ag", "Ag", "Ag", "Ag", "Ag", "Ag", "Ag", "Ag", "Ag", "Ag", "Ag", "Ag", "Ag", "Ag", "Ag", "Ag", "Ag", "Ag", "Ag", "Ag", "Ag", "Ag", "Ag", "Ag", "Ag", "Ag", "Ag", "Ag", "Ag", "Ag", "Ag", "Ag", "Ag", "Ag", "Ag", "Ba"], "cell": [[8.2096, 0.0, 0.0], [0.0, 9.178612, 0.0], [-2.086607, -0.99435, 21.018016]], "positions": [[4.057978, 8.039618, 16.5749], [6.135043, 0.765445, 17.526016], [4.057417, 2.518612, 18.234793], [4.033456, -0.207337, 19.173934], [6.136813, 1.654503, 20.12559], [6.125022, -1.142707, 20.896513], [2.071263, 1.70736, 0.864376], [4.106336, 3.537922, 1.754992], [4.125717, 0.787151, 2.586545], [2.060653, 2.620867, 3.6416], [2.049924, -0.168606, 4.163425], [4.092327, 1.96801, 15.157343], [6.145191, 3.882562, 13.932368], [2.037817, 1.353186, 13.116013], [4.080691, 3.074324, 12.21136], [4.059895, 0.341031, 11.317075], [2.042106, 2.195409, 10.308974], [4.059424, 4.004133, 9.50579], [4.060457, 1.209618, 8.538766], [6.145525, 2.222679, 10.284007], [2.042277, 0.076355, 6.857664], [3.993867, 1.444975, 5.401148], [6.135479, 3.436099, 16.551123], [-0.001134, 5.264144, 17.162757], [6.131657, 7.078597, 18.200895], [6.130229, 4.368209, 19.146608], [-0.028979, 6.176916, 19.969253], [-0.018209, 3.468729, 20.981416], [4.124276, 6.276958, 0.852338], [6.172415, 8.079439, 1.678894], [6.16283, 5.377244, 2.744223], [4.160708, 7.185517, 3.624863], [4.100292, 4.404133, 4.409594], [6.139804, 6.239398, 15.395094], [0.360926, 8.532452, 13.95577], [4.112584, 5.786689, 13.356045], [6.146337, 7.644832, 12.476867], [6.145212, 4.900224, 11.339353], [4.200811, 6.739986, 10.538165], [6.146108, 8.637048, 9.642466], [6.146247, 5.944786, 8.602006], [0.004545, 7.650738, 7.719082], [3.681824, 5.085652, 6.9631], [6.157024, 6.440858, 5.667265], [0.004152, 8.040156, 16.589672], [2.029647, 0.717981, 17.117818], [0.002057, 2.518647, 18.23375], [0.019638, -0.205115, 19.194474], [2.024325, 1.625424, 20.033961], [2.031775, -1.165459, 20.931116], [6.153564, 1.703348, 0.824518], [0.01309, 3.548721, 1.778246], [-0.0084, 0.795595, 2.567167], [6.160374, 2.587683, 3.586636], [6.169158, -0.141055, 4.278688], [-0.02357, 1.96967, 15.1569], [2.037887, 3.959909, 13.993437], [6.143213, -0.186974, 15.074945], [-0.001292, 3.072903, 12.208498], [0.021734, 0.337488, 11.321504], [6.144012, 1.315474, 12.930732], [0.025634, 4.005069, 9.505969], [0.024189, 1.210545, 8.54351], [2.038138, 2.857015, 7.284496], [6.146681, 0.035957, 6.918383], [0.108609, 1.455457, 5.391179], [2.031169, 3.446153, 16.559615], [4.062938, 5.264912, 17.161932], [2.032033, 7.078484, 18.204667], [2.031317, 4.379304, 19.163711], [4.083617, 6.18247, 19.980575], [4.072396, 3.464621, 20.988148], [-0.004438, 6.272949, 0.835651], [2.049189, 8.068924, 1.627868], [2.059146, 5.411855, 2.696523], [-0.046128, 7.178847, 3.618342], [0.016252, 4.402443, 4.420635], [2.03223, 6.46797, 15.302286], [3.722104, 8.534445, 13.943761], [-0.036062, 5.78678, 13.354564], [2.038341, 7.502291, 12.128117], [2.040519, 4.861898, 11.424682], [-0.117225, 6.73728, 10.535368], [2.042368, 8.610728, 9.575473], [2.047207, 5.963214, 8.91768], [4.078727, 7.643809, 7.71096], [0.406882, 5.100096, 6.969295], [2.052338, 6.593557, 5.409381], [6.154769, 3.208373, 6.925734]]}}, {"cell": "clean Σ9(221) tilt boundary", "dft_version": "0.2.0", "k_mesh": [4, 4, 2], "energy_eV": -729973.9654584253, "stress_GPa": [[0.9094, 0.0, -0.0], [0.0, -0.1898, 0.0012], [-0.0, 0.0012, -0.1653]], "total_site_moment_bohr_magnetons": 0.0, "start_made_by": "relaxation in the learned potential PET-OMat", "start_angstrom": {"symbols": ["Ag", "Ag", "Ag", "Ag", "Ag", "Ag", "Ag", "Ag", "Ag", "Ag", "Ag", "Ag", "Ag", "Ag", "Ag", "Ag", "Ag", "Ag", "Ag", "Ag", "Ag", "Ag", "Ag", "Ag", "Ag", "Ag", "Ag", "Ag", "Ag", "Ag", "Ag", "Ag", "Ag", "Ag", "Ag", "Ag", "Ag", "Ag", "Ag", "Ag", "Ag", "Ag", "Ag", "Ag", "Ag", "Ag", "Ag", "Ag", "Ag", "Ag", "Ag", "Ag", "Ag", "Ag", "Ag", "Ag", "Ag", "Ag", "Ag", "Ag", "Ag", "Ag", "Ag", "Ag", "Ag", "Ag", "Ag", "Ag", "Ag", "Ag", "Ag", "Ag", "Ag", "Ag", "Ag", "Ag", "Ag", "Ag", "Ag", "Ag", "Ag", "Ag", "Ag", "Ag", "Ag", "Ag", "Ag", "Ag", "Ag", "Ag", "Ag", "Ag", "Ag", "Ag", "Ag", "Ag"], "cell": [[8.707596, 0.0, -0.0], [-0.0, 8.707596, -0.0], [0.0, -0.87076, 22.539511]], "positions": [[0.721107, 5.164327, 16.982692], [2.172373, 0.85327, 18.207372], [0.721107, 3.188183, 18.85959], [2.172373, 5.669962, 19.395938], [0.721107, -0.659623, 20.12996], [2.172373, 1.745143, 20.911504], [0.721107, 4.210205, 21.51801], [2.172373, 6.636723, 22.15543], [0.721107, 1.18628, 0.41057], [2.172373, 3.612797, 1.04799], [0.721107, 6.07786, 1.654497], [2.172373, 8.482626, 2.43604], [0.721107, 2.153041, 3.170062], [2.172373, 4.634819, 3.706411], [0.721107, 6.969732, 4.358628], [2.172373, 2.658675, 5.583309], [2.172373, 7.520952, 16.382705], [0.721107, 1.277627, 15.784224], [2.172373, 3.648886, 15.05628], [0.721107, 6.07953, 14.312937], [2.172373, -0.187838, 13.683051], [0.721107, 2.218915, 13.018023], [2.172373, 4.634779, 12.289835], [0.721107, 7.057175, 11.613167], [2.172373, 0.765828, 10.952833], [0.721107, 3.188224, 10.276165], [2.172373, 5.604088, 9.547977], [0.721107, 8.010841, 8.882949], [2.172373, 1.743473, 8.253064], [0.721107, 4.174116, 7.50972], [2.172373, 6.545376, 6.781776], [0.721107, 0.302051, 6.183296], [3.623639, 5.164327, 16.982692], [5.074905, 0.85327, 18.207372], [3.623639, 3.188183, 18.85959], [5.074905, 5.669962, 19.395938], [3.623639, -0.659623, 20.12996], [5.074905, 1.745143, 20.911504], [3.623639, 4.210205, 21.51801], [5.074905, 6.636723, 22.15543], [3.623639, 1.18628, 0.41057], [5.074905, 3.612797, 1.04799], [3.623639, 6.07786, 1.654497], [5.074905, 8.482626, 2.43604], [3.623639, 2.153041, 3.170062], [5.074905, 4.634819, 3.706411], [3.623639, 6.969732, 4.358628], [5.074905, 2.658675, 5.583309], [5.074905, 7.520952, 16.382705], [3.623639, 1.277627, 15.784224], [5.074905, 3.648886, 15.05628], [3.623639, 6.07953, 14.312937], [5.074905, -0.187838, 13.683051], [3.623639, 2.218915, 13.018023], [5.074905, 4.634779, 12.289835], [3.623639, 7.057175, 11.613167], [5.074905, 0.765828, 10.952833], [3.623639, 3.188224, 10.276165], [5.074905, 5.604088, 9.547977], [3.623639, 8.010841, 8.882949], [5.074905, 1.743473, 8.253064], [3.623639, 4.174116, 7.50972], [5.074905, 6.545376, 6.781776], [3.623639, 0.302051, 6.183296], [6.526171, 5.164327, 16.982692], [7.977437, 0.85327, 18.207372], [6.526171, 3.188183, 18.85959], [7.977437, 5.669962, 19.395938], [6.526171, -0.659623, 20.12996], [7.977437, 1.745143, 20.911504], [6.526171, 4.210205, 21.51801], [7.977437, 6.636723, 22.15543], [6.526171, 1.18628, 0.41057], [7.977437, 3.612797, 1.04799], [6.526171, 6.07786, 1.654497], [7.977437, 8.482626, 2.43604], [6.526171, 2.153041, 3.170062], [7.977437, 4.634819, 3.706411], [6.526171, 6.969732, 4.358628], [7.977437, 2.658675, 5.583309], [7.977437, 7.520952, 16.382705], [6.526171, 1.277627, 15.784224], [7.977437, 3.648886, 15.05628], [6.526171, 6.07953, 14.312937], [7.977437, -0.187838, 13.683051], [6.526171, 2.218915, 13.018023], [7.977437, 4.634779, 12.289835], [6.526171, 7.057175, 11.613167], [7.977437, 0.765828, 10.952833], [6.526171, 3.188224, 10.276165], [7.977437, 5.604088, 9.547977], [6.526171, 8.010841, 8.882949], [7.977437, 1.743473, 8.253064], [6.526171, 4.174116, 7.50972], [7.977437, 6.545376, 6.781776], [6.526171, 0.302051, 6.183296]]}, "relaxed_by_dft_angstrom": {"symbols": ["Ag", "Ag", "Ag", "Ag", "Ag", "Ag", "Ag", "Ag", "Ag", "Ag", "Ag", "Ag", "Ag", "Ag", "Ag", "Ag", "Ag", "Ag", "Ag", "Ag", "Ag", "Ag", "Ag", "Ag", "Ag", "Ag", "Ag", "Ag", "Ag", "Ag", "Ag", "Ag", "Ag", "Ag", "Ag", "Ag", "Ag", "Ag", "Ag", "Ag", "Ag", "Ag", "Ag", "Ag", "Ag", "Ag", "Ag", "Ag", "Ag", "Ag", "Ag", "Ag", "Ag", "Ag", "Ag", "Ag", "Ag", "Ag", "Ag", "Ag", "Ag", "Ag", "Ag", "Ag", "Ag", "Ag", "Ag", "Ag", "Ag", "Ag", "Ag", "Ag", "Ag", "Ag", "Ag", "Ag", "Ag", "Ag", "Ag", "Ag", "Ag", "Ag", "Ag", "Ag", "Ag", "Ag", "Ag", "Ag", "Ag", "Ag", "Ag", "Ag", "Ag", "Ag", "Ag", "Ag"], "cell": [[8.707596, 0.0, 0.0], [0.0, 8.707596, 0.0], [0.0, -0.87076, 22.539511]], "positions": [[0.721107, 5.164327, 16.982692], [2.172373, 0.85327, 18.207372], [0.721107, 3.188183, 18.85959], [2.172373, 5.669962, 19.395938], [0.721107, -0.659623, 20.12996], [2.172373, 1.745143, 20.911504], [0.721107, 4.210205, 21.51801], [2.172373, 6.636723, 22.15543], [0.721107, 1.18628, 0.41057], [2.172373, 3.612797, 1.04799], [0.721107, 6.07786, 1.654497], [2.172373, 8.482626, 2.43604], [0.721107, 2.153041, 3.170062], [2.172373, 4.634819, 3.706411], [0.721107, 6.969732, 4.358628], [2.172373, 2.658675, 5.583309], [2.172373, 7.520952, 16.382705], [0.721107, 1.277627, 15.784224], [2.172373, 3.648886, 15.05628], [0.721107, 6.07953, 14.312937], [2.172373, -0.187838, 13.683051], [0.721107, 2.218915, 13.018023], [2.172373, 4.634779, 12.289835], [0.721107, 7.057175, 11.613167], [2.172373, 0.765828, 10.952833], [0.721107, 3.188224, 10.276165], [2.172373, 5.604088, 9.547977], [0.721107, 8.010841, 8.882949], [2.172373, 1.743473, 8.253064], [0.721107, 4.174116, 7.50972], [2.172373, 6.545376, 6.781776], [0.721107, 0.302051, 6.183296], [3.623639, 5.164327, 16.982692], [5.074905, 0.85327, 18.207372], [3.623639, 3.188183, 18.85959], [5.074905, 5.669962, 19.395938], [3.623639, -0.659623, 20.12996], [5.074905, 1.745143, 20.911504], [3.623639, 4.210205, 21.51801], [5.074905, 6.636723, 22.15543], [3.623639, 1.18628, 0.41057], [5.074905, 3.612797, 1.04799], [3.623639, 6.07786, 1.654497], [5.074905, 8.482626, 2.43604], [3.623639, 2.153041, 3.170062], [5.074905, 4.634819, 3.706411], [3.623639, 6.969732, 4.358628], [5.074905, 2.658675, 5.583309], [5.074905, 7.520952, 16.382705], [3.623639, 1.277627, 15.784224], [5.074905, 3.648886, 15.05628], [3.623639, 6.07953, 14.312937], [5.074905, -0.187838, 13.683051], [3.623639, 2.218915, 13.018023], [5.074905, 4.634779, 12.289835], [3.623639, 7.057175, 11.613167], [5.074905, 0.765828, 10.952833], [3.623639, 3.188224, 10.276165], [5.074905, 5.604088, 9.547977], [3.623639, 8.010841, 8.882949], [5.074905, 1.743473, 8.253064], [3.623639, 4.174116, 7.50972], [5.074905, 6.545376, 6.781776], [3.623639, 0.302051, 6.183296], [6.526171, 5.164327, 16.982692], [7.977437, 0.85327, 18.207372], [6.526171, 3.188183, 18.85959], [7.977437, 5.669962, 19.395938], [6.526171, -0.659623, 20.12996], [7.977437, 1.745143, 20.911504], [6.526171, 4.210205, 21.51801], [7.977437, 6.636723, 22.15543], [6.526171, 1.18628, 0.41057], [7.977437, 3.612797, 1.04799], [6.526171, 6.07786, 1.654497], [7.977437, 8.482626, 2.43604], [6.526171, 2.153041, 3.170062], [7.977437, 4.634819, 3.706411], [6.526171, 6.969732, 4.358628], [7.977437, 2.658675, 5.583309], [7.977437, 7.520952, 16.382705], [6.526171, 1.277627, 15.784224], [7.977437, 3.648886, 15.05628], [6.526171, 6.07953, 14.312937], [7.977437, -0.187838, 13.683051], [6.526171, 2.218915, 13.018023], [7.977437, 4.634779, 12.289835], [6.526171, 7.057175, 11.613167], [7.977437, 0.765828, 10.952833], [6.526171, 3.188224, 10.276165], [7.977437, 5.604088, 9.547977], [6.526171, 8.010841, 8.882949], [7.977437, 1.743473, 8.253064], [6.526171, 4.174116, 7.50972], [7.977437, 6.545376, 6.781776], [6.526171, 0.302051, 6.183296]]}}, {"cell": "Σ9(221) tilt boundary with one Ba", "site": "in place of one Ag, 1.0 Å from site 3, with like sites only 2.90 Å apart, 17 neighbours at 3.14–4.03 Å and the next at 4.51", "energy_from_the_grain_eV": -1.253, "k_mesh": [4, 4, 2], "energy_eV": -728334.7025891965, "stress_GPa": [[-0.3679, -0.0, -0.0], [-0.0, -1.365, -0.1316], [-0.0, -0.1316, -1.9165]], "total_site_moment_bohr_magnetons": 0.0, "start_made_by": "relaxation in the learned potential PET-OMat", "start_angstrom": {"symbols": ["Ag", "Ag", "Ag", "Ag", "Ag", "Ag", "Ag", "Ag", "Ag", "Ag", "Ag", "Ag", "Ag", "Ag", "Ag", "Ag", "Ag", "Ag", "Ag", "Ag", "Ag", "Ag", "Ag", "Ag", "Ag", "Ag", "Ag", "Ag", "Ag", "Ag", "Ag", "Ag", "Ag", "Ag", "Ag", "Ag", "Ag", "Ag", "Ag", "Ag", "Ag", "Ag", "Ag", "Ag", "Ag", "Ag", "Ag", "Ag", "Ag", "Ag", "Ag", "Ag", "Ag", "Ag", "Ag", "Ag", "Ag", "Ag", "Ag", "Ag", "Ag", "Ag", "Ag", "Ba", "Ag", "Ag", "Ag", "Ag", "Ag", "Ag", "Ag", "Ag", "Ag", "Ag", "Ag", "Ag", "Ag", "Ag", "Ag", "Ag", "Ag", "Ag", "Ag", "Ag", "Ag", "Ag", "Ag", "Ag", "Ag", "Ag", "Ag", "Ag", "Ag", "Ag", "Ag", "Ag"], "cell": [[8.707596, 0.0, 0.0], [0.0, 8.707596, 0.0], [0.0, -0.87076, 22.539511]], "positions": [[0.718894, 5.189078, 16.976009], [2.169403, 0.857411, 18.180126], [0.718303, 3.194684, 18.814232], [2.167333, 5.673927, 19.356421], [0.721428, -0.653747, 20.10238], [2.16983, 1.72692, 20.822371], [0.700553, 4.226195, 21.448101], [2.17459, 6.621162, 22.083501], [0.694997, 1.188871, 0.392217], [2.154819, 3.606784, 0.839389], [0.696485, 6.108521, 1.574571], [2.163031, 8.439218, 2.288847], [0.723837, 2.016625, 3.242749], [2.028354, 4.529413, 3.379223], [0.84896, 6.900828, 4.408735], [2.133699, 2.92195, 5.601304], [2.170065, 7.537433, 16.387174], [0.717059, 1.314141, 15.806773], [2.175339, 3.672677, 15.089478], [0.718003, 6.11298, 14.337803], [2.168489, -0.142989, 13.725459], [0.724764, 2.260237, 13.060428], [2.175053, 4.663133, 12.356507], [0.712361, 7.116641, 11.684483], [2.174195, 0.816394, 11.000489], [0.729252, 3.227288, 10.336372], [2.168065, 5.656206, 9.711705], [0.701921, 8.115343, 8.986092], [2.181969, 1.766531, 8.229908], [0.693669, 4.194311, 7.640326], [2.020513, 6.611764, 7.088747], [0.645448, 0.365232, 6.224923], [3.624583, 5.201168, 16.977905], [5.079762, 0.857411, 18.180126], [3.624583, 3.188154, 18.785348], [5.081833, 5.673927, 19.356421], [3.624583, -0.678035, 20.060451], [5.079336, 1.72692, 20.822371], [3.624583, 4.221112, 21.420102], [5.074576, 6.621162, 22.083501], [3.624583, 1.160575, 0.29386], [5.094346, 3.606784, 0.839389], [3.624583, 6.077227, 1.625828], [5.086135, 8.439218, 2.288847], [3.624583, 2.250947, 2.924217], [5.220811, 4.529413, 3.379223], [3.624583, 5.441238, 5.272544], [5.115467, 2.92195, 5.601304], [5.079101, 7.537433, 16.387174], [3.624583, 1.305563, 15.793866], [5.073827, 3.672677, 15.089478], [3.624583, 6.112984, 14.341209], [5.080677, -0.142989, 13.725459], [3.624583, 2.251121, 13.056281], [5.074113, 4.663133, 12.356507], [3.624583, 7.120559, 11.700037], [5.074971, 0.816394, 11.000489], [3.624583, 3.196557, 10.337706], [5.0811, 5.656206, 9.711705], [3.624583, 8.083625, 8.955978], [5.067196, 1.766531, 8.229908], [3.624583, 4.199242, 7.720513], [5.228653, 6.611764, 7.088747], [3.624583, 0.039628, 5.243092], [6.530272, 5.189078, 16.976009], [7.978381, 0.866075, 18.216175], [6.530863, 3.194684, 18.814232], [7.978381, 5.694265, 19.361974], [6.527738, -0.653747, 20.10238], [7.978381, 1.761812, 20.902638], [6.548613, 4.226195, 21.448101], [7.978381, 6.664921, 22.113923], [6.554168, 1.188871, 0.392217], [7.978381, 3.602355, 1.06796], [6.552681, 6.108521, 1.574571], [7.978381, 8.407886, 2.510403], [6.525328, 2.016625, 3.242749], [7.978381, 4.644576, 3.676879], [6.400206, 6.900828, 4.408735], [7.978381, 2.748071, 5.624878], [7.978381, 7.543486, 16.410422], [6.532107, 1.314141, 15.806773], [7.978381, 3.677392, 15.07586], [6.531163, 6.11298, 14.337803], [7.978381, -0.142192, 13.740506], [6.524402, 2.260237, 13.060428], [7.978381, 4.674554, 12.326299], [6.536804, 7.116641, 11.684483], [7.978381, 0.83232, 11.03119], [6.519913, 3.227288, 10.336372], [7.978381, 5.683223, 9.609731], [6.547245, 8.115343, 8.986092], [7.978381, 1.801395, 8.321182], [6.555496, 4.194311, 7.640326], [7.978381, 6.575985, 6.78414], [6.603717, 0.365232, 6.224923]]}, "relaxed_by_dft_angstrom": {"symbols": ["Ag", "Ag", "Ag", "Ag", "Ag", "Ag", "Ag", "Ag", "Ag", "Ag", "Ag", "Ag", "Ag", "Ag", "Ag", "Ag", "Ag", "Ag", "Ag", "Ag", "Ag", "Ag", "Ag", "Ag", "Ag", "Ag", "Ag", "Ag", "Ag", "Ag", "Ag", "Ag", "Ag", "Ag", "Ag", "Ag", "Ag", "Ag", "Ag", "Ag", "Ag", "Ag", "Ag", "Ag", "Ag", "Ag", "Ag", "Ag", "Ag", "Ag", "Ag", "Ag", "Ag", "Ag", "Ag", "Ag", "Ag", "Ag", "Ag", "Ag", "Ag", "Ag", "Ag", "Ba", "Ag", "Ag", "Ag", "Ag", "Ag", "Ag", "Ag", "Ag", "Ag", "Ag", "Ag", "Ag", "Ag", "Ag", "Ag", "Ag", "Ag", "Ag", "Ag", "Ag", "Ag", "Ag", "Ag", "Ag", "Ag", "Ag", "Ag", "Ag", "Ag", "Ag", "Ag", "Ag"], "cell": [[8.707596, 0.0, 0.0], [0.0, 8.707596, 0.0], [0.0, -0.87076, 22.539511]], "positions": [[0.716975, 5.195619, 16.976582], [2.1679, 0.864692, 18.182521], [0.718576, 3.20003, 18.802378], [2.166713, 5.680538, 19.354184], [0.721823, -0.658607, 20.092223], [2.167412, 1.728665, 20.819852], [0.702669, 4.221757, 21.444825], [2.175857, 6.620609, 22.086434], [0.696899, 1.183219, 0.389724], [2.154908, 3.601978, 0.844977], [0.696454, 6.106054, 1.574315], [2.16858, 8.43548, 2.303151], [0.723976, 2.006631, 3.24857], [2.020956, 4.529577, 3.386788], [0.84298, 6.911638, 4.401803], [2.135168, 2.918512, 5.599489], [2.169818, 7.540642, 16.40644], [0.716996, 1.318704, 15.809335], [2.173462, 3.669896, 15.102487], [0.720082, 6.120331, 14.342471], [2.168646, -0.144418, 13.731515], [0.725565, 2.259502, 13.060818], [2.176258, 4.662719, 12.364515], [0.712481, 7.114093, 11.681051], [2.175233, 0.813775, 11.000354], [0.73028, 3.229578, 10.334656], [2.171893, 5.650795, 9.707492], [0.70064, 8.111121, 8.978801], [2.183481, 1.758377, 8.225863], [0.697536, 4.196884, 7.632132], [2.023757, 6.61516, 7.077282], [0.64541, 0.365299, 6.210984], [3.624583, 5.199075, 16.978125], [5.081266, 0.864692, 18.182521], [3.624583, 3.191289, 18.779557], [5.082453, 5.680538, 19.354184], [3.624583, -0.681953, 20.046593], [5.081754, 1.728665, 20.819852], [3.624583, 4.219195, 21.418379], [5.073309, 6.620609, 22.086434], [3.624583, 1.158366, 0.288732], [5.094258, 3.601978, 0.844977], [3.624583, 6.071203, 1.630369], [5.080585, 8.43548, 2.303151], [3.624583, 2.243157, 2.933499], [5.228209, 4.529577, 3.386788], [3.624583, 5.452025, 5.257903], [5.113998, 2.918512, 5.599489], [5.079348, 7.540642, 16.40644], [3.624583, 1.311447, 15.799509], [5.075703, 3.669896, 15.102487], [3.624583, 6.119042, 14.350625], [5.08052, -0.144418, 13.731515], [3.624583, 2.253652, 13.058891], [5.072907, 4.662719, 12.364515], [3.624583, 7.117786, 11.700605], [5.073933, 0.813775, 11.000354], [3.624583, 3.194164, 10.335073], [5.077273, 5.650795, 9.707492], [3.624583, 8.079527, 8.94974], [5.065685, 1.758377, 8.225863], [3.624583, 4.198231, 7.709032], [5.225409, 6.61516, 7.077282], [3.624583, 0.052537, 5.257085], [6.532191, 5.195619, 16.976582], [7.978381, 0.871537, 18.218001], [6.53059, 3.20003, 18.802378], [7.978381, 5.702826, 19.360143], [6.527343, -0.658607, 20.092223], [7.978381, 1.762432, 20.900828], [6.546497, 4.221757, 21.444825], [7.978381, 6.660397, 22.115749], [6.552266, 1.183219, 0.389724], [7.978381, 3.59654, 1.075411], [6.552712, 6.106054, 1.574315], [7.978381, 8.409636, 2.509531], [6.52519, 2.006631, 3.24857], [7.978381, 4.6484, 3.685032], [6.406186, 6.911638, 4.401803], [7.978381, 2.756828, 5.626984], [7.978381, 7.550792, 16.418863], [6.53217, 1.318704, 15.809335], [7.978381, 3.675299, 15.087309], [6.529084, 6.120331, 14.342471], [7.978381, -0.141378, 13.738499], [6.523601, 2.259502, 13.060818], [7.978381, 4.673134, 12.337478], [6.536685, 7.114093, 11.681051], [7.978381, 0.832937, 11.02513], [6.518886, 3.229578, 10.334656], [7.978381, 5.678561, 9.610361], [6.548526, 8.111121, 8.978801], [7.978381, 1.800495, 8.31679], [6.55163, 4.196884, 7.632132], [7.978381, 6.563239, 6.768935], [6.603755, 0.365299, 6.210984]]}}, {"cell": "Σ9(221) tilt boundary with one Ba", "site": "interstitial, with like sites only 2.50 Å apart, 12 neighbours at 3.12–3.52 Å and the next at 3.85", "energy_from_the_grain_eV": -1.138, "k_mesh": [4, 4, 2], "energy_eV": -735938.0765888996, "stress_GPa": [[-0.6815, -0.007, 0.413], [-0.007, -3.0506, -0.2586], [0.413, -0.2586, -3.6984]], "total_site_moment_bohr_magnetons": 0.0, "start_made_by": "relaxation in the learned potential PET-OMat", "start_angstrom": {"symbols": ["Ag", "Ag", "Ag", "Ag", "Ag", "Ag", "Ag", "Ag", "Ag", "Ag", "Ag", "Ag", "Ag", "Ag", "Ag", "Ag", "Ag", "Ag", "Ag", "Ag", "Ag", "Ag", "Ag", "Ag", "Ag", "Ag", "Ag", "Ag", "Ag", "Ag", "Ag", "Ag", "Ag", "Ag", "Ag", "Ag", "Ag", "Ag", "Ag", "Ag", "Ag", "Ag", "Ag", "Ag", "Ag", "Ag", "Ag", "Ag", "Ag", "Ag", "Ag", "Ag", "Ag", "Ag", "Ag", "Ag", "Ag", "Ag", "Ag", "Ag", "Ag", "Ag", "Ag", "Ag", "Ag", "Ag", "Ag", "Ag", "Ag", "Ag", "Ag", "Ag", "Ag", "Ag", "Ag", "Ag", "Ag", "Ag", "Ag", "Ag", "Ag", "Ag", "Ag", "Ag", "Ag", "Ag", "Ag", "Ag", "Ag", "Ag", "Ag", "Ag", "Ag", "Ag", "Ag", "Ag", "Ba"], "cell": [[8.707596, 0.0, 0.0], [0.0, 8.707596, 0.0], [0.0, -0.87076, 22.539511]], "positions": [[0.919708, 5.054921, 16.880495], [1.783507, 0.491573, 18.263625], [1.791743, 4.013783, 19.39733], [2.152774, 6.567333, 18.858311], [0.412018, -0.465644, 20.399569], [1.952274, 1.832057, 21.009711], [0.497247, 4.262865, 21.770339], [1.999067, 6.666397, 22.210558], [0.624046, 1.217891, 0.590461], [2.07919, 3.666528, 1.147274], [0.622799, 6.146811, 1.804039], [2.110936, 8.52036, 2.548115], [0.693925, 2.173028, 3.266322], [2.087589, 4.648144, 3.799301], [0.685258, 7.001008, 4.423782], [2.207396, 2.643555, 5.610206], [2.464908, 7.530986, 16.168675], [0.97593, 1.256237, 15.586633], [2.379193, 3.657414, 14.783794], [0.960812, 5.985475, 14.116191], [2.345017, -0.254489, 13.503745], [0.867917, 2.183672, 12.875898], [2.343017, 4.588783, 12.135357], [0.856049, 7.002332, 11.477242], [2.285821, 0.721943, 10.855051], [0.825126, 3.156331, 10.193638], [2.258517, 5.569607, 9.47259], [0.783622, 7.976842, 8.821718], [2.246428, 1.712272, 8.222925], [0.764822, 4.156211, 7.475844], [2.185156, 6.521392, 6.782535], [0.773731, 0.304771, 6.193189], [3.843533, 5.235525, 16.940163], [4.731361, 0.796068, 18.246547], [2.779054, 2.74428, 17.288781], [5.129555, 6.288952, 19.284873], [3.46406, -0.416464, 20.4376], [4.8848, 1.918378, 21.09065], [3.47374, 4.308114, 21.600096], [4.890648, 6.672991, 22.316372], [3.507731, 1.256737, 0.568319], [4.994329, 3.721009, 1.15437], [3.49802, 6.107572, 1.740838], [4.976314, 8.505316, 2.589232], [3.592831, 2.200946, 3.228982], [5.005258, 4.653378, 3.802769], [3.558995, 6.94805, 4.406829], [5.083828, 2.655437, 5.635848], [5.287505, 7.536761, 16.259104], [3.918143, 1.151158, 15.471474], [5.295021, 3.592645, 15.11556], [3.848421, 6.02966, 14.210234], [5.265934, -0.305377, 13.503313], [3.802244, 2.169586, 12.864519], [5.226726, 4.576372, 12.249829], [3.757068, 6.99396, 11.500473], [5.202297, 0.707981, 10.869166], [3.743301, 3.146735, 10.19313], [5.162067, 5.557622, 9.506057], [3.69561, 7.977023, 8.824205], [5.149369, 1.701316, 8.234316], [3.663534, 4.159487, 7.490867], [5.085572, 6.510684, 6.780176], [3.675877, 0.290085, 6.160573], [6.729792, 5.28902, 17.033104], [7.20525, -0.70599, 18.213887], [4.721809, 3.629155, 19.02079], [8.116519, 5.705596, 19.544893], [6.304252, -0.341532, 20.63979], [7.789914, 1.89894, 21.365969], [6.335469, 4.367886, 21.408226], [7.809551, 6.684775, 22.337493], [6.379586, 1.263846, 0.714655], [7.881865, 3.712664, 1.367191], [6.414703, 6.113405, 1.740372], [7.904974, 8.524006, 2.590105], [6.485036, 2.175417, 3.32436], [7.9039, 4.693742, 3.94534], [6.454885, 6.98569, 4.405513], [8.010131, 2.619623, 5.642893], [8.417505, 7.468959, 16.000989], [6.766717, 1.086202, 15.562963], [8.141711, 3.608244, 14.96474], [6.725899, 5.99737, 14.247082], [8.1726, -0.244618, 13.463609], [6.667287, 2.184416, 12.946018], [8.123619, 4.58095, 12.198545], [6.663311, 6.973021, 11.520827], [8.080674, 0.728446, 10.860759], [6.624457, 3.154186, 10.235624], [8.063122, 5.558788, 9.486445], [6.595506, 7.959678, 8.831194], [8.0393, 1.710152, 8.245724], [6.567921, 4.150124, 7.49801], [7.984318, 6.508262, 6.766569], [6.569147, 0.296124, 6.180531], [7.774529, 2.496133, 18.281659]]}, "relaxed_by_dft_angstrom": {"symbols": ["Ag", "Ag", "Ag", "Ag", "Ag", "Ag", "Ag", "Ag", "Ag", "Ag", "Ag", "Ag", "Ag", "Ag", "Ag", "Ag", "Ag", "Ag", "Ag", "Ag", "Ag", "Ag", "Ag", "Ag", "Ag", "Ag", "Ag", "Ag", "Ag", "Ag", "Ag", "Ag", "Ag", "Ag", "Ag", "Ag", "Ag", "Ag", "Ag", "Ag", "Ag", "Ag", "Ag", "Ag", "Ag", "Ag", "Ag", "Ag", "Ag", "Ag", "Ag", "Ag", "Ag", "Ag", "Ag", "Ag", "Ag", "Ag", "Ag", "Ag", "Ag", "Ag", "Ag", "Ag", "Ag", "Ag", "Ag", "Ag", "Ag", "Ag", "Ag", "Ag", "Ag", "Ag", "Ag", "Ag", "Ag", "Ag", "Ag", "Ag", "Ag", "Ag", "Ag", "Ag", "Ag", "Ag", "Ag", "Ag", "Ag", "Ag", "Ag", "Ag", "Ag", "Ag", "Ag", "Ag", "Ba"], "cell": [[8.707596, 0.0, 0.0], [0.0, 8.707596, 0.0], [0.0, -0.87076, 22.539511]], "positions": [[0.908657, 5.052721, 16.892515], [1.780472, 0.493086, 18.276352], [1.804767, 4.014785, 19.398285], [2.15948, 6.565065, 18.86532], [0.412326, -0.476254, 20.405761], [1.941754, 1.832811, 21.005023], [0.489468, 4.267683, 21.752518], [2.002364, 6.667527, 22.226701], [0.620728, 1.219617, 0.593639], [2.075256, 3.671441, 1.145585], [0.621968, 6.144288, 1.801599], [2.110204, 8.527945, 2.564054], [0.694599, 2.176004, 3.26509], [2.089806, 4.645058, 3.812378], [0.686304, 6.986271, 4.421596], [2.209481, 2.635872, 5.608166], [2.454882, 7.533976, 16.182379], [0.967839, 1.256758, 15.59904], [2.373802, 3.660039, 14.796567], [0.955597, 5.988111, 14.121822], [2.342762, -0.252092, 13.512206], [0.869377, 2.187741, 12.879358], [2.341363, 4.587788, 12.141197], [0.857978, 7.004196, 11.481317], [2.286569, 0.724379, 10.855979], [0.826754, 3.156946, 10.184135], [2.260109, 5.564608, 9.472243], [0.787038, 7.976152, 8.813992], [2.250154, 1.704818, 8.215569], [0.767623, 4.159267, 7.457027], [2.188799, 6.519094, 6.780528], [0.777325, 0.299811, 6.170139], [3.835424, 5.234444, 16.941682], [4.7354, 0.801643, 18.251615], [2.783407, 2.738278, 17.30006], [5.123571, 6.299875, 19.263139], [3.46301, -0.416267, 20.440287], [4.883457, 1.921112, 21.079982], [3.472548, 4.310244, 21.600494], [4.88974, 6.666744, 22.319934], [3.507855, 1.260574, 0.569936], [4.991616, 3.723112, 1.153368], [3.495074, 6.106696, 1.747818], [4.976028, 8.511804, 2.602286], [3.594097, 2.198404, 3.231014], [5.004791, 4.649354, 3.817673], [3.55954, 6.940648, 4.405991], [5.08535, 2.644173, 5.635001], [5.287328, 7.535653, 16.271808], [3.918344, 1.149848, 15.480219], [5.292842, 3.593986, 15.112838], [3.844398, 6.034026, 14.214653], [5.2667, -0.300604, 13.509233], [3.800644, 2.172311, 12.868999], [5.224303, 4.576845, 12.245748], [3.75601, 6.994932, 11.501381], [5.204619, 0.710267, 10.870155], [3.742897, 3.147066, 10.185049], [5.165042, 5.55504, 9.503299], [3.699291, 7.97633, 8.820926], [5.154559, 1.695544, 8.228158], [3.666312, 4.162199, 7.473206], [5.086666, 6.506099, 6.776251], [3.680665, 0.286241, 6.143943], [6.727017, 5.273198, 17.026355], [7.215838, -0.686962, 18.219992], [4.739719, 3.632161, 19.010837], [8.112219, 5.716455, 19.529832], [6.303235, -0.346645, 20.644224], [7.785265, 1.899966, 21.35938], [6.336223, 4.371768, 21.384986], [7.808899, 6.681656, 22.347487], [6.381594, 1.263552, 0.717822], [7.876225, 3.716759, 1.361747], [6.409069, 6.113001, 1.741727], [7.90628, 8.531352, 2.611512], [6.484193, 2.173892, 3.325483], [7.904025, 4.686841, 3.948725], [6.4551, 6.974347, 4.403292], [8.01241, 2.613692, 5.636515], [8.404143, 7.463487, 16.00624], [6.762728, 1.099646, 15.57975], [8.137916, 3.607121, 14.972804], [6.720236, 6.001171, 14.240616], [8.168841, -0.233482, 13.471227], [6.668964, 2.187852, 12.942517], [8.122925, 4.581277, 12.197281], [6.664679, 6.978051, 11.520999], [8.084942, 0.728445, 10.859365], [6.6275, 3.153403, 10.224039], [8.065976, 5.558807, 9.482371], [6.598526, 7.959559, 8.825084], [8.045431, 1.704016, 8.235397], [6.570315, 4.151918, 7.481089], [7.986426, 6.504132, 6.760863], [6.575241, 0.290806, 6.162444], [7.784312, 2.501685, 18.299373]]}}, {"cell": "Σ9(221) tilt boundary with one Ba", "site": "in place of one Ag, 1.3 Å from site 6, with like sites only 2.90 Å apart, 16 neighbours at 3.22–4.11 Å and the next at 4.54", "energy_from_the_grain_eV": -1.003, "k_mesh": [4, 4, 2], "energy_eV": -728334.3053814257, "stress_GPa": [[-0.4113, -0.0, -0.0], [-0.0, -1.5525, -0.6736], [-0.0, -0.6736, -2.6408]], "total_site_moment_bohr_magnetons": 0.0, "start_made_by": "relaxation in the learned potential PET-OMat", "start_angstrom": {"symbols": ["Ag", "Ag", "Ag", "Ag", "Ba", "Ag", "Ag", "Ag", "Ag", "Ag", "Ag", "Ag", "Ag", "Ag", "Ag", "Ag", "Ag", "Ag", "Ag", "Ag", "Ag", "Ag", "Ag", "Ag", "Ag", "Ag", "Ag", "Ag", "Ag", "Ag", "Ag", "Ag", "Ag", "Ag", "Ag", "Ag", "Ag", "Ag", "Ag", "Ag", "Ag", "Ag", "Ag", "Ag", "Ag", "Ag", "Ag", "Ag", "Ag", "Ag", "Ag", "Ag", "Ag", "Ag", "Ag", "Ag", "Ag", "Ag", "Ag", "Ag", "Ag", "Ag", "Ag", "Ag", "Ag", "Ag", "Ag", "Ag", "Ag", "Ag", "Ag", "Ag", "Ag", "Ag", "Ag", "Ag", "Ag", "Ag", "Ag", "Ag", "Ag", "Ag", "Ag", "Ag", "Ag", "Ag", "Ag", "Ag", "Ag", "Ag", "Ag", "Ag", "Ag", "Ag", "Ag", "Ag"], "cell": [[8.707596, 0.0, 0.0], [0.0, 8.707596, 0.0], [0.0, -0.87076, 22.539511]], "positions": [[0.722052, 4.995847, 17.039551], [2.199585, 2.361185, 17.280311], [0.722052, 3.38943, 19.306089], [2.245331, 5.758862, 19.499864], [0.722052, -0.093673, 18.980673], [2.211075, 1.91698, 21.157437], [0.722052, 4.414813, 21.768861], [2.158504, 6.832457, 22.182102], [0.722052, 1.317795, 0.492516], [2.173665, 3.765605, 1.246339], [0.722052, 6.227647, 1.783881], [2.168387, 8.604033, 2.512156], [0.722052, 2.253153, 3.228598], [2.172378, 4.715866, 3.911758], [0.722052, 7.067501, 4.396179], [2.176273, 2.576895, 5.609402], [2.20544, 7.307996, 16.307531], [0.722052, 0.918182, 15.475143], [2.173201, 3.509907, 14.84586], [0.722052, 5.918753, 14.284519], [2.193314, -0.430599, 13.534162], [0.722052, 2.037086, 12.863599], [2.17339, 4.503389, 12.237198], [0.722052, 6.88691, 11.5321], [2.182153, 0.606124, 10.882791], [0.722052, 3.082507, 10.232672], [2.174732, 5.472724, 9.502563], [0.722052, 7.88039, 8.851748], [2.177065, 1.66544, 8.273155], [0.722052, 4.093133, 7.477616], [2.174635, 6.450136, 6.753445], [0.722052, 0.266253, 6.265248], [3.61357, 4.94247, 17.014739], [5.07585, 1.028338, 18.151431], [3.707038, 3.310606, 19.230306], [5.07585, 5.902932, 19.363441], [3.683688, -0.471873, 20.232025], [5.07585, 1.834293, 21.115562], [3.644203, 4.402337, 21.726101], [5.07585, 6.782818, 22.274629], [3.613433, 1.297673, 0.532559], [5.07585, 3.747696, 1.209676], [3.617875, 6.201996, 1.783993], [5.07585, 8.600614, 2.527486], [3.626254, 2.255445, 3.227522], [5.07585, 4.71082, 3.89465], [3.624096, 7.064809, 4.394611], [5.07585, 2.580353, 5.612258], [5.07585, 7.338089, 16.645418], [3.677115, 0.904048, 15.590952], [5.07585, 3.388202, 15.097694], [3.663271, 5.882454, 14.332125], [5.07585, -0.461715, 13.583763], [3.640221, 2.019711, 12.943707], [5.07585, 4.453817, 12.310201], [3.634347, 6.858809, 11.555623], [5.07585, 0.596817, 10.906237], [3.627274, 3.069782, 10.271985], [5.07585, 5.457884, 9.523739], [3.628711, 7.871251, 8.86304], [5.07585, 1.663247, 8.284479], [3.626039, 4.087719, 7.494275], [5.07585, 6.446815, 6.757841], [3.627529, 0.261486, 6.26998], [6.53813, 4.94247, 17.014739], [7.952115, 2.361185, 17.280311], [6.444662, 3.310606, 19.230306], [7.906369, 5.758862, 19.499864], [6.468012, -0.471873, 20.232025], [7.940625, 1.91698, 21.157437], [6.507497, 4.402337, 21.726101], [7.993196, 6.832457, 22.182102], [6.538267, 1.297673, 0.532559], [7.978035, 3.765605, 1.246339], [6.533825, 6.201996, 1.783993], [7.983313, 8.604033, 2.512156], [6.525446, 2.255445, 3.227522], [7.979322, 4.715866, 3.911758], [6.527604, 7.064809, 4.394611], [7.975427, 2.576895, 5.609402], [7.94626, 7.307996, 16.307531], [6.474585, 0.904048, 15.590952], [7.978499, 3.509907, 14.84586], [6.488429, 5.882454, 14.332125], [7.958386, -0.430599, 13.534162], [6.511479, 2.019711, 12.943707], [7.97831, 4.503389, 12.237198], [6.517353, 6.858809, 11.555623], [7.969547, 0.606124, 10.882791], [6.524426, 3.069782, 10.271985], [7.976968, 5.472724, 9.502563], [6.522989, 7.871251, 8.86304], [7.974635, 1.66544, 8.273155], [6.525661, 4.087719, 7.494275], [7.977065, 6.450136, 6.753445], [6.524171, 0.261486, 6.26998]]}, "relaxed_by_dft_angstrom": {"symbols": ["Ag", "Ag", "Ag", "Ag", "Ba", "Ag", "Ag", "Ag", "Ag", "Ag", "Ag", "Ag", "Ag", "Ag", "Ag", "Ag", "Ag", "Ag", "Ag", "Ag", "Ag", "Ag", "Ag", "Ag", "Ag", "Ag", "Ag", "Ag", "Ag", "Ag", "Ag", "Ag", "Ag", "Ag", "Ag", "Ag", "Ag", "Ag", "Ag", "Ag", "Ag", "Ag", "Ag", "Ag", "Ag", "Ag", "Ag", "Ag", "Ag", "Ag", "Ag", "Ag", "Ag", "Ag", "Ag", "Ag", "Ag", "Ag", "Ag", "Ag", "Ag", "Ag", "Ag", "Ag", "Ag", "Ag", "Ag", "Ag", "Ag", "Ag", "Ag", "Ag", "Ag", "Ag", "Ag", "Ag", "Ag", "Ag", "Ag", "Ag", "Ag", "Ag", "Ag", "Ag", "Ag", "Ag", "Ag", "Ag", "Ag", "Ag", "Ag", "Ag", "Ag", "Ag", "Ag", "Ag"], "cell": [[8.707596, 0.0, 0.0], [0.0, 8.707596, 0.0], [0.0, -0.87076, 22.539511]], "positions": [[0.722052, 4.997013, 17.041328], [2.19981, 2.351402, 17.298923], [0.722052, 3.396231, 19.311863], [2.246084, 5.767063, 19.486875], [0.722052, -0.100458, 18.996917], [2.212246, 1.911483, 21.149446], [0.722052, 4.422484, 21.767898], [2.156912, 6.843711, 22.175295], [0.722052, 1.319444, 0.493052], [2.170554, 3.774203, 1.240714], [0.722052, 6.2391, 1.783496], [2.168724, 8.612554, 2.530819], [0.722052, 2.255277, 3.22698], [2.171198, 4.709843, 3.917354], [0.722052, 7.057869, 4.394518], [2.178097, 2.57399, 5.60674], [2.210457, 7.308071, 16.328348], [0.722052, 0.911651, 15.494677], [2.170215, 3.512858, 14.863502], [0.722052, 5.927132, 14.291637], [2.194675, -0.424861, 13.546285], [0.722052, 2.040548, 12.875315], [2.174112, 4.503057, 12.243486], [0.722052, 6.88863, 11.538513], [2.181454, 0.606397, 10.886897], [0.722052, 3.07882, 10.230173], [2.173494, 5.469505, 9.503824], [0.722052, 7.875872, 8.846064], [2.17605, 1.652961, 8.266159], [0.722052, 4.087938, 7.469708], [2.17551, 6.43526, 6.74647], [0.722052, 0.26106, 6.247253], [3.616441, 4.939298, 17.010615], [5.07585, 1.027156, 18.154191], [3.711257, 3.314728, 19.228092], [5.07585, 5.910165, 19.357133], [3.678627, -0.471406, 20.210572], [5.07585, 1.826634, 21.108863], [3.642245, 4.407841, 21.719324], [5.07585, 6.791983, 22.272647], [3.612841, 1.299187, 0.532389], [5.07585, 3.751139, 1.200556], [3.617671, 6.204881, 1.781088], [5.07585, 8.605211, 2.540568], [3.625531, 2.258343, 3.223231], [5.07585, 4.70599, 3.896457], [3.623484, 7.054053, 4.391002], [5.07585, 2.575453, 5.606375], [5.07585, 7.340541, 16.661854], [3.677616, 0.907842, 15.602886], [5.07585, 3.395005, 15.096324], [3.66288, 5.890285, 14.331202], [5.07585, -0.453656, 13.58828], [3.638709, 2.028081, 12.948305], [5.07585, 4.455903, 12.305147], [3.63203, 6.864812, 11.555659], [5.07585, 0.598343, 10.907693], [3.625901, 3.064484, 10.266033], [5.07585, 5.456036, 9.525072], [3.629149, 7.868256, 8.856321], [5.07585, 1.65121, 8.276143], [3.627104, 4.082335, 7.489981], [5.07585, 6.431405, 6.749469], [3.626866, 0.255014, 6.252448], [6.535259, 4.939298, 17.010615], [7.95189, 2.351402, 17.298923], [6.440443, 3.314728, 19.228092], [7.905616, 5.767063, 19.486875], [6.473073, -0.471406, 20.210572], [7.939454, 1.911483, 21.149446], [6.509455, 4.407841, 21.719324], [7.994788, 6.843711, 22.175295], [6.538859, 1.299187, 0.532389], [7.981146, 3.774203, 1.240714], [6.534029, 6.204881, 1.781088], [7.982976, 8.612554, 2.530819], [6.526169, 2.258343, 3.223231], [7.980502, 4.709843, 3.917354], [6.528216, 7.054053, 4.391002], [7.973603, 2.57399, 5.60674], [7.941243, 7.308071, 16.328348], [6.474084, 0.907842, 15.602886], [7.981485, 3.512858, 14.863502], [6.48882, 5.890285, 14.331202], [7.957025, -0.424861, 13.546285], [6.512991, 2.028081, 12.948305], [7.977588, 4.503057, 12.243486], [6.51967, 6.864812, 11.555659], [7.970246, 0.606397, 10.886897], [6.525799, 3.064484, 10.266033], [7.978206, 5.469505, 9.503824], [6.522551, 7.868256, 8.856321], [7.97565, 1.652961, 8.266159], [6.524596, 4.082335, 7.489981], [7.97619, 6.43526, 6.74647], [6.524834, 0.255014, 6.252448]]}}, {"cell": "Σ9(221) tilt boundary with one Ba", "site": "in place of one Ag, 1.1 Å from site 10, with like sites only 2.90 Å apart, 16 neighbours at 3.14–3.84 Å and the next at 4.45", "energy_from_the_grain_eV": -0.866, "k_mesh": [4, 4, 2], "energy_eV": -728334.295604435, "stress_GPa": [[-0.3096, 0.132, -0.2233], [0.132, -1.8395, -0.1514], [-0.2233, -0.1514, -2.0288]], "total_site_moment_bohr_magnetons": 0.0, "start_made_by": "relaxation in the learned potential PET-OMat", "start_angstrom": {"symbols": ["Ag", "Ag", "Ag", "Ag", "Ag", "Ag", "Ag", "Ag", "Ag", "Ag", "Ag", "Ag", "Ag", "Ag", "Ag", "Ag", "Ag", "Ag", "Ag", "Ag", "Ag", "Ag", "Ag", "Ag", "Ag", "Ag", "Ag", "Ag", "Ag", "Ag", "Ag", "Ag", "Ag", "Ag", "Ag", "Ag", "Ag", "Ag", "Ag", "Ag", "Ag", "Ag", "Ag", "Ag", "Ag", "Ag", "Ag", "Ag", "Ag", "Ag", "Ag", "Ag", "Ag", "Ag", "Ag", "Ag", "Ag", "Ag", "Ag", "Ag", "Ag", "Ag", "Ag", "Ag", "Ag", "Ag", "Ag", "Ag", "Ag", "Ag", "Ag", "Ag", "Ag", "Ba", "Ag", "Ag", "Ag", "Ag", "Ag", "Ag", "Ag", "Ag", "Ag", "Ag", "Ag", "Ag", "Ag", "Ag", "Ag", "Ag", "Ag", "Ag", "Ag", "Ag", "Ag", "Ag"], "cell": [[8.707596, 0.0, 0.0], [0.0, 8.707596, 0.0], [0.0, -0.87076, 22.539511]], "positions": [[0.720675, 5.164447, 16.937885], [2.131317, 0.901996, 18.126737], [0.673626, 3.215259, 18.821365], [2.144251, 5.672751, 19.290776], [0.669597, -0.667345, 19.977779], [2.098922, 1.75966, 20.797627], [0.648501, 4.16882, 21.500322], [2.123798, 6.59121, 21.960944], [0.678967, 1.137481, 0.205892], [2.141908, 3.579721, 0.954263], [0.664384, 6.131969, 1.556414], [2.143262, 8.398145, 2.116608], [0.956518, 1.330217, 3.794225], [1.988103, 4.642754, 3.661587], [0.528501, 7.011138, 4.2978], [2.358698, 2.79101, 5.648066], [2.187173, 7.534601, 16.371544], [0.723383, 1.295305, 15.743896], [2.19108, 3.665991, 15.031298], [0.752484, 6.104671, 14.318681], [2.209812, -0.16238, 13.678986], [0.768906, 2.24091, 13.016855], [2.225643, 4.668165, 12.295826], [0.786099, 7.088752, 11.664018], [2.25458, 0.799356, 10.96012], [0.809683, 3.219937, 10.303095], [2.245131, 5.653986, 9.574985], [0.840003, 8.046756, 8.982968], [2.306074, 1.784779, 8.278955], [0.808828, 4.207688, 7.545956], [2.28861, 6.522076, 6.731916], [0.961537, 0.251391, 6.331415], [3.630307, 5.1915, 16.911494], [5.052008, 0.901931, 18.124137], [3.581537, 3.201578, 18.736473], [5.049278, 5.668095, 19.301193], [3.578961, -0.652021, 19.96286], [5.02777, 1.754789, 20.791758], [3.557952, 4.18644, 21.364692], [4.970478, 6.597387, 21.974813], [3.535766, 1.200619, 0.203447], [4.930972, 3.594853, 0.909757], [3.513086, 6.008893, 1.530238], [4.890786, 8.485116, 2.134924], [3.60064, 2.205645, 3.109392], [4.912117, 4.717412, 3.588814], [3.428272, 7.081646, 4.24437], [5.18927, 2.961534, 5.678971], [5.09471, 7.532298, 16.371711], [3.625362, 1.296578, 15.738665], [5.090591, 3.664582, 15.038286], [3.65385, 6.115647, 14.282788], [5.102357, -0.167384, 13.679432], [3.666771, 2.244899, 13.008417], [5.128098, 4.66775, 12.307991], [3.680402, 7.09838, 11.593082], [5.127784, 0.786606, 10.959149], [3.707346, 3.227142, 10.311016], [5.159158, 5.656155, 9.590919], [3.720774, 8.028938, 8.798163], [5.174013, 1.779585, 8.27736], [3.712607, 4.24165, 7.631953], [5.174064, 6.508314, 6.697217], [3.856885, 0.392382, 6.080404], [6.538699, 5.164902, 16.946607], [7.945214, 0.9209, 18.14696], [6.490679, 3.213591, 18.828413], [7.952221, 5.651019, 19.357257], [6.488153, -0.672034, 19.976354], [7.916925, 1.757667, 20.878649], [6.477911, 4.177976, 21.503512], [7.906118, 6.607962, 22.039785], [6.414142, 1.129139, 0.196076], [7.871825, 3.391531, 2.114389], [6.377402, 6.170131, 1.559922], [7.910038, 8.489317, 2.21192], [6.257531, 1.327765, 3.873577], [7.322018, 4.956381, 5.017456], [6.281707, 7.263263, 4.198046], [8.143972, 2.533075, 5.702389], [7.995582, 7.532761, 16.410231], [6.528888, 1.29158, 15.74483], [7.993258, 3.654853, 15.044347], [6.559438, 6.102393, 14.32413], [8.010763, -0.172982, 13.717231], [6.560806, 2.234829, 13.024512], [8.03332, 4.649539, 12.329598], [6.583384, 7.082615, 11.667642], [8.045189, 0.784336, 11.025717], [6.599738, 3.205821, 10.333597], [8.074706, 5.633467, 9.656235], [6.59931, 8.023923, 8.987317], [8.100749, 1.736132, 8.372594], [6.669801, 4.198796, 7.673233], [8.134729, 6.65075, 6.980046], [6.682537, 0.25647, 6.381651]]}, "relaxed_by_dft_angstrom": {"symbols": ["Ag", "Ag", "Ag", "Ag", "Ag", "Ag", "Ag", "Ag", "Ag", "Ag", "Ag", "Ag", "Ag", "Ag", "Ag", "Ag", "Ag", "Ag", "Ag", "Ag", "Ag", "Ag", "Ag", "Ag", "Ag", "Ag", "Ag", "Ag", "Ag", "Ag", "Ag", "Ag", "Ag", "Ag", "Ag", "Ag", "Ag", "Ag", "Ag", "Ag", "Ag", "Ag", "Ag", "Ag", "Ag", "Ag", "Ag", "Ag", "Ag", "Ag", "Ag", "Ag", "Ag", "Ag", "Ag", "Ag", "Ag", "Ag", "Ag", "Ag", "Ag", "Ag", "Ag", "Ag", "Ag", "Ag", "Ag", "Ag", "Ag", "Ag", "Ag", "Ag", "Ag", "Ba", "Ag", "Ag", "Ag", "Ag", "Ag", "Ag", "Ag", "Ag", "Ag", "Ag", "Ag", "Ag", "Ag", "Ag", "Ag", "Ag", "Ag", "Ag", "Ag", "Ag", "Ag", "Ag"], "cell": [[8.707596, 0.0, 0.0], [0.0, 8.707596, 0.0], [0.0, -0.87076, 22.539511]], "positions": [[0.720209, 5.174511, 16.942293], [2.129414, 0.900365, 18.13562], [0.670509, 3.216723, 18.807254], [2.145341, 5.681138, 19.28866], [0.666784, -0.67626, 19.971541], [2.096935, 1.763488, 20.796699], [0.64677, 4.160497, 21.500532], [2.122027, 6.590896, 21.964093], [0.677597, 1.140345, 0.203819], [2.142847, 3.576626, 0.961569], [0.663173, 6.122851, 1.559389], [2.141797, 8.400085, 2.122129], [0.955548, 1.346487, 3.783394], [1.981438, 4.645853, 3.66216], [0.525637, 7.01074, 4.292659], [2.351974, 2.804196, 5.645561], [2.19006, 7.540273, 16.386308], [0.72404, 1.296171, 15.75115], [2.191829, 3.661742, 15.053302], [0.756533, 6.108526, 14.326344], [2.212303, -0.161388, 13.685391], [0.769877, 2.243163, 13.021408], [2.22786, 4.664951, 12.306302], [0.787271, 7.087444, 11.663541], [2.253019, 0.797211, 10.96099], [0.810089, 3.218211, 10.303457], [2.246668, 5.648477, 9.58167], [0.838915, 8.043265, 8.974414], [2.305223, 1.779391, 8.276496], [0.806834, 4.206788, 7.547139], [2.282965, 6.51564, 6.726286], [0.959419, 0.250391, 6.316746], [3.632129, 5.203461, 16.915531], [5.052107, 0.899212, 18.131746], [3.577984, 3.204465, 18.722484], [5.047989, 5.675831, 19.299984], [3.5798, -0.657236, 19.961354], [5.026264, 1.758197, 20.789785], [3.558924, 4.183619, 21.362077], [4.976418, 6.594651, 21.980443], [3.537158, 1.199876, 0.200712], [4.937893, 3.589762, 0.916696], [3.516256, 6.009511, 1.524695], [4.892107, 8.484014, 2.137627], [3.600446, 2.197804, 3.110781], [4.907052, 4.714179, 3.587295], [3.426169, 7.072984, 4.24557], [5.182451, 2.958851, 5.667784], [5.097378, 7.538546, 16.382614], [3.625877, 1.301369, 15.749081], [5.092277, 3.660632, 15.058247], [3.65698, 6.118841, 14.291133], [5.103751, -0.165399, 13.683973], [3.667278, 2.246919, 13.013733], [5.129463, 4.664379, 12.316448], [3.682937, 7.096951, 11.598304], [5.130542, 0.786923, 10.958277], [3.707685, 3.224163, 10.308431], [5.160247, 5.651478, 9.595], [3.718955, 8.025138, 8.803197], [5.171982, 1.776385, 8.271908], [3.712862, 4.244822, 7.622922], [5.164561, 6.513932, 6.693351], [3.848025, 0.392582, 6.073125], [6.540551, 5.174284, 16.949437], [7.943062, 0.919067, 18.151827], [6.487407, 3.215184, 18.812895], [7.951013, 5.651046, 19.355301], [6.490957, -0.68131, 19.972526], [7.914105, 1.761394, 20.878715], [6.481547, 4.169886, 21.503032], [7.908006, 6.604185, 22.04216], [6.4178, 1.13162, 0.196964], [7.876486, 3.388411, 2.100791], [6.385075, 6.158163, 1.566455], [7.911773, 8.482112, 2.215453], [6.267542, 1.342677, 3.853883], [7.328195, 4.955608, 4.993839], [6.280462, 7.266529, 4.19727], [8.145099, 2.540686, 5.691937], [7.998202, 7.537006, 16.420413], [6.529031, 1.293328, 15.751365], [7.994596, 3.649951, 15.06491], [6.5612, 6.107067, 14.330344], [8.012234, -0.173574, 13.72018], [6.561659, 2.237677, 13.026841], [8.033713, 4.649146, 12.339277], [6.584827, 7.082151, 11.665782], [8.045675, 0.784423, 11.02239], [6.600538, 3.206022, 10.32883], [8.073465, 5.629991, 9.654602], [6.598998, 8.023629, 8.978062], [8.098987, 1.736188, 8.363222], [6.665114, 4.20069, 7.659914], [8.12826, 6.64623, 6.969635], [6.68235, 0.262919, 6.366034]]}}, {"cell": "clean Σ5(100) twist boundary", "dft_version": "0.2.0", "k_mesh": [4, 4, 2], "energy_eV": -760389.0121489483, "stress_GPa": [[1.06, -0.0286, 0.0035], [-0.0286, 1.1029, 0.0017], [0.0035, 0.0017, 0.3469]], "total_site_moment_bohr_magnetons": 0.0, "start_made_by": "relaxation in the learned potential PET-OMat", "start_angstrom": {"symbols": ["Ag", "Ag", "Ag", "Ag", "Ag", "Ag", "Ag", "Ag", "Ag", "Ag", "Ag", "Ag", "Ag", "Ag", "Ag", "Ag", "Ag", "Ag", "Ag", "Ag", "Ag", "Ag", "Ag", "Ag", "Ag", "Ag", "Ag", "Ag", "Ag", "Ag", "Ag", "Ag", "Ag", "Ag", "Ag", "Ag", "Ag", "Ag", "Ag", "Ag", "Ag", "Ag", "Ag", "Ag", "Ag", "Ag", "Ag", "Ag", "Ag", "Ag", "Ag", "Ag", "Ag", "Ag", "Ag", "Ag", "Ag", "Ag", "Ag", "Ag", "Ag", "Ag", "Ag", "Ag", "Ag", "Ag", "Ag", "Ag", "Ag", "Ag", "Ag", "Ag", "Ag", "Ag", "Ag", "Ag", "Ag", "Ag", "Ag", "Ag", "Ag", "Ag", "Ag", "Ag", "Ag", "Ag", "Ag", "Ag", "Ag", "Ag", "Ag", "Ag", "Ag", "Ag", "Ag", "Ag", "Ag", "Ag", "Ag", "Ag"], "cell": [[8.707596, -2.902532, 0.0], [2.902532, 8.707596, 0.0], [2.322026, 1.161013, 21.199068]], "positions": [[11.021211, 4.079211, 16.88076], [5.206446, 4.1582, 17.155065], [5.296016, 6.994522, 17.153913], [2.237293, 1.16633, 17.154943], [11.03289, 1.100667, 17.155405], [12.455213, 5.500447, 19.139728], [6.668747, 5.534104, 19.210138], [9.589259, 2.657854, 19.149111], [3.795747, 2.606174, 19.139265], [3.732892, 5.552141, 19.139755], [-0.008127, 0.016319, 0.010571], [8.709951, 0.014754, 0.010355], [8.705249, 2.922838, 0.026208], [5.210651, 4.075877, 21.194002], [2.883923, 5.822948, 0.010787], [1.460686, 1.498269, 2.080482], [10.183007, 1.446574, 2.080454], [10.120153, 4.392542, 2.080945], [4.32664, 4.340861, 2.071099], [7.247153, 1.464612, 2.010072], [2.894688, 2.919504, 4.33945], [2.883009, 5.898048, 4.064805], [11.678606, 5.832385, 4.065267], [8.619883, 0.004194, 4.066297], [8.709453, 2.840515, 4.065145], [4.288993, 7.327638, 14.664679], [9.570921, -0.274099, 14.938984], [9.044216, 3.734495, 14.664339], [11.366513, 2.102775, 14.664801], [4.868726, 3.152712, 14.665831], [9.279566, 1.719918, 12.680479], [2.859581, 2.92118, 12.670633], [11.018485, 4.080808, 12.609606], [4.670999, 5.236505, 12.680016], [12.765568, 6.440314, 12.679989], [11.311748, 2.048092, 10.610105], [4.931215, 3.218429, 10.609889], [4.352328, 7.274881, 10.625742], [9.563571, -0.276166, 10.594468], [8.984685, 3.780286, 10.610321], [4.636334, 5.278797, 8.539731], [1.150331, 0.558401, 8.540221], [9.2449, 1.762211, 8.540194], [2.897414, 2.917907, 8.610604], [11.056318, 4.077535, 8.549577], [9.626907, -0.328923, 6.555531], [9.047174, 3.846004, 6.554378], [2.549387, 4.89594, 6.555409], [4.871683, 3.26422, 6.555871], [4.344979, 7.272814, 6.281226], [5.216147, 1.176679, 16.88076], [11.01151, 7.060732, 17.155065], [8.198548, 1.189458, 17.153913], [8.042357, 4.068862, 17.154943], [8.130358, 6.905731, 17.155405], [6.650149, 2.597915, 19.139728], [9.571279, -0.27096, 19.210138], [6.686728, 8.462918, 19.149111], [9.600811, 5.508705, 19.139265], [6.635424, -0.252923, 19.139755], [5.796937, 2.918851, 0.010571], [5.807419, 5.819818, 0.010355], [2.900185, 0.020306, 0.026208], [11.015715, 6.978409, 21.194002], [5.786455, 0.017884, 0.010787], [7.26575, 4.400801, 2.080482], [7.280476, 7.251638, 2.080454], [4.315089, 1.49001, 2.080945], [7.229172, -1.464203, 2.071099], [4.344621, 7.269675, 2.010072], [8.699752, 5.822036, 4.33945], [5.785541, 0.092984, 4.064805], [5.873543, 2.929853, 4.065267], [5.717351, 5.809258, 4.066297], [2.904389, -0.062016, 4.065145], [7.191525, 1.522574, 14.664679], [6.668389, 5.530965, 14.938984], [3.239152, 0.831964, 14.664339], [8.463981, 7.907839, 14.664801], [10.673789, 6.055243, 14.665831], [6.377034, 7.524982, 12.680479], [8.664645, 5.823712, 12.670633], [5.213421, 1.178276, 12.609606], [7.573531, -0.568559, 12.680016], [6.960504, 3.537782, 12.679989], [5.506684, -0.85444, 10.610105], [10.736278, 6.120961, 10.609889], [7.25486, 1.469817, 10.625742], [6.661039, 5.528898, 10.594468], [3.179621, 0.877754, 10.610321], [7.538866, -0.526266, 8.539731], [6.955395, 3.460933, 8.540221], [6.342368, 7.567275, 8.540194], [8.702478, 5.820439, 8.610604], [5.251254, 1.175003, 8.549577], [6.724375, 5.476141, 6.555531], [3.24211, 0.943472, 6.554378], [5.451919, -0.909124, 6.555409], [10.676747, 6.166752, 6.555871], [7.247511, 1.46775, 6.281226]]}, "relaxed_by_dft_angstrom": {"symbols": ["Ag", "Ag", "Ag", "Ag", "Ag", "Ag", "Ag", "Ag", "Ag", "Ag", "Ag", "Ag", "Ag", "Ag", "Ag", "Ag", "Ag", "Ag", "Ag", "Ag", "Ag", "Ag", "Ag", "Ag", "Ag", "Ag", "Ag", "Ag", "Ag", "Ag", "Ag", "Ag", "Ag", "Ag", "Ag", "Ag", "Ag", "Ag", "Ag", "Ag", "Ag", "Ag", "Ag", "Ag", "Ag", "Ag", "Ag", "Ag", "Ag", "Ag", "Ag", "Ag", "Ag", "Ag", "Ag", "Ag", "Ag", "Ag", "Ag", "Ag", "Ag", "Ag", "Ag", "Ag", "Ag", "Ag", "Ag", "Ag", "Ag", "Ag", "Ag", "Ag", "Ag", "Ag", "Ag", "Ag", "Ag", "Ag", "Ag", "Ag", "Ag", "Ag", "Ag", "Ag", "Ag", "Ag", "Ag", "Ag", "Ag", "Ag", "Ag", "Ag", "Ag", "Ag", "Ag", "Ag", "Ag", "Ag", "Ag", "Ag"], "cell": [[8.707596, -2.902532, 0.0], [2.902532, 8.707596, 0.0], [2.322026, 1.161013, 21.199068]], "positions": [[11.021211, 4.079211, 16.88076], [5.206446, 4.1582, 17.155065], [5.296016, 6.994522, 17.153913], [2.237293, 1.16633, 17.154943], [11.03289, 1.100667, 17.155405], [12.455213, 5.500447, 19.139728], [6.668747, 5.534104, 19.210138], [9.58926, 2.657854, 19.149111], [3.795747, 2.606173, 19.139265], [3.732892, 5.552141, 19.139755], [-0.008127, 0.016319, 0.010571], [8.709951, 0.014754, 0.010355], [8.705249, 2.922838, 0.026208], [5.210651, 4.075877, 21.194002], [2.883923, 5.822948, 0.010787], [1.460686, 1.498269, 2.080482], [10.183007, 1.446574, 2.080455], [10.120153, 4.392542, 2.080945], [4.32664, 4.340861, 2.071099], [7.247153, 1.464611, 2.010072], [2.894688, 2.919504, 4.33945], [2.883009, 5.898048, 4.064805], [11.678607, 5.832385, 4.065267], [8.619883, 0.004194, 4.066297], [8.709453, 2.840515, 4.065145], [4.288993, 7.327638, 14.664679], [9.570921, -0.274099, 14.938984], [9.044217, 3.734495, 14.664339], [11.366513, 2.102775, 14.664801], [4.868726, 3.152711, 14.665831], [9.279566, 1.719918, 12.680479], [2.859581, 2.92118, 12.670633], [11.018485, 4.080808, 12.609606], [4.670999, 5.236505, 12.680016], [12.765568, 6.440314, 12.679989], [11.311748, 2.048092, 10.610105], [4.931215, 3.218429, 10.609889], [4.352328, 7.274881, 10.625742], [9.563571, -0.276166, 10.594468], [8.984685, 3.780286, 10.610321], [4.636334, 5.278797, 8.539731], [1.150331, 0.558401, 8.540221], [9.2449, 1.762211, 8.540194], [2.897414, 2.917907, 8.610604], [11.056318, 4.077535, 8.549577], [9.626907, -0.328923, 6.555531], [9.047174, 3.846004, 6.554379], [2.549387, 4.89594, 6.555409], [4.871683, 3.26422, 6.555871], [4.344979, 7.272814, 6.281226], [5.216147, 1.176679, 16.88076], [11.01151, 7.060732, 17.155065], [8.198548, 1.189458, 17.153913], [8.042357, 4.068862, 17.154943], [8.130358, 6.905731, 17.155405], [6.650149, 2.597915, 19.139728], [9.571279, -0.27096, 19.210138], [6.686728, 8.462918, 19.149111], [9.600811, 5.508705, 19.139265], [6.635424, -0.252923, 19.139755], [5.796937, 2.918851, 0.010571], [5.807419, 5.819818, 0.010355], [2.900185, 0.020306, 0.026208], [11.015715, 6.978409, 21.194002], [5.786455, 0.017884, 0.010787], [7.26575, 4.400801, 2.080482], [7.280475, 7.251638, 2.080455], [4.315089, 1.49001, 2.080945], [7.229172, -1.464203, 2.071099], [4.344621, 7.269675, 2.010072], [8.699752, 5.822036, 4.33945], [5.785541, 0.092984, 4.064805], [5.873543, 2.929853, 4.065267], [5.717351, 5.809258, 4.066297], [2.904389, -0.062017, 4.065145], [7.191525, 1.522574, 14.664679], [6.668389, 5.530965, 14.938984], [3.239153, 0.831963, 14.664339], [8.463981, 7.907839, 14.664801], [10.67379, 6.055243, 14.665831], [6.377034, 7.524982, 12.680479], [8.664645, 5.823712, 12.670633], [5.213421, 1.178276, 12.609606], [7.573531, -0.568559, 12.680016], [6.960504, 3.537782, 12.679989], [5.506684, -0.85444, 10.610105], [10.736279, 6.120961, 10.609889], [7.25486, 1.469817, 10.625742], [6.661039, 5.528898, 10.594468], [3.179621, 0.877754, 10.610321], [7.538866, -0.526267, 8.539731], [6.955395, 3.460933, 8.540221], [6.342368, 7.567275, 8.540194], [8.702478, 5.820439, 8.610604], [5.251254, 1.175003, 8.549577], [6.724375, 5.476141, 6.555531], [3.24211, 0.943472, 6.554379], [5.451919, -0.909124, 6.555409], [10.676747, 6.166752, 6.555871], [7.247511, 1.46775, 6.281226]]}}, {"cell": "Σ5(100) twist boundary with one Ba", "site": "in place of one Ag, 0.0 Å from site 2, 12 neighbours at 3.18–3.28 Å and the next at 3.87", "energy_from_the_grain_eV": -1.299, "k_mesh": [4, 4, 2], "energy_eV": -758749.8328064205, "stress_GPa": [[-0.2212, -0.0069, -0.0215], [-0.0069, -0.1945, 0.025], [-0.0215, 0.025, -1.1209]], "total_site_moment_bohr_magnetons": 0.0, "start_made_by": "relaxation in the learned potential PET-OMat", "start_angstrom": {"symbols": ["Ag", "Ag", "Ag", "Ag", "Ag", "Ag", "Ag", "Ag", "Ag", "Ag", "Ag", "Ag", "Ag", "Ag", "Ag", "Ag", "Ag", "Ag", "Ag", "Ag", "Ag", "Ag", "Ag", "Ag", "Ag", "Ag", "Ag", "Ag", "Ag", "Ag", "Ag", "Ag", "Ag", "Ag", "Ag", "Ag", "Ag", "Ag", "Ag", "Ag", "Ag", "Ag", "Ag", "Ag", "Ag", "Ag", "Ag", "Ag", "Ag", "Ag", "Ba", "Ag", "Ag", "Ag", "Ag", "Ag", "Ag", "Ag", "Ag", "Ag", "Ag", "Ag", "Ag", "Ag", "Ag", "Ag", "Ag", "Ag", "Ag", "Ag", "Ag", "Ag", "Ag", "Ag", "Ag", "Ag", "Ag", "Ag", "Ag", "Ag", "Ag", "Ag", "Ag", "Ag", "Ag", "Ag", "Ag", "Ag", "Ag", "Ag", "Ag", "Ag", "Ag", "Ag", "Ag", "Ag", "Ag", "Ag", "Ag", "Ag"], "cell": [[8.707596, -2.902532, 0.0], [2.902532, 8.707596, 0.0], [2.322026, 1.161013, 21.199068]], "positions": [[11.023968, 4.082772, 16.899425], [5.275398, 4.465203, 17.073749], [5.34277, 7.22469, 17.150998], [1.941701, 1.239398, 17.076549], [11.260068, 1.071851, 17.154744], [12.422631, 5.527302, 19.173525], [6.67376, 5.541991, 19.258666], [9.630786, 2.639974, 19.184544], [3.747433, 2.684512, 19.323462], [3.761232, 5.593882, 19.174739], [-0.037602, 0.033364, 0.093114], [8.692727, 0.052628, 0.101308], [8.707267, 2.925252, 0.066222], [5.22273, 4.111712, 21.271805], [2.849331, 5.807795, 0.10199], [1.466329, 1.506404, 2.119673], [10.179105, 1.445707, 2.148715], [10.121902, 4.38676, 2.146349], [4.326653, 4.343918, 2.135892], [7.249385, 1.481505, 2.074591], [2.895703, 2.921579, 4.3669], [2.89114, 5.906762, 4.103048], [11.687368, 5.837661, 4.093359], [8.608604, 0.00084, 4.103833], [8.715185, 2.834177, 4.110345], [4.279801, 7.278529, 14.648864], [9.569809, -0.273972, 14.821951], [9.04913, 3.784561, 14.646007], [11.312991, 2.110527, 14.645328], [4.867447, 3.312338, 14.542894], [9.329221, 1.751397, 12.579779], [2.852048, 2.923822, 12.614799], [11.017453, 4.084118, 12.576762], [4.637276, 5.286821, 12.582479], [12.715138, 6.412577, 12.585228], [11.322213, 2.054039, 10.552353], [4.92947, 3.206964, 10.594908], [4.349188, 7.289869, 10.572637], [9.56235, -0.275837, 10.554565], [8.987425, 3.770534, 10.55184], [4.63964, 5.28307, 8.520548], [1.155566, 0.563181, 8.520025], [9.237096, 1.755898, 8.523587], [2.901001, 2.911006, 8.603752], [11.060897, 4.083386, 8.526026], [9.633446, -0.330282, 6.563624], [9.045363, 3.851696, 6.571741], [2.545107, 4.893788, 6.567862], [4.863119, 3.26431, 6.569356], [4.34868, 7.279809, 6.287289], [5.222122, 1.180168, 16.879085], [10.796651, 7.105273, 17.154737], [8.505407, 1.135035, 17.068072], [8.012195, 3.854972, 17.156868], [8.075342, 6.607659, 17.068772], [6.730931, 2.650962, 19.323937], [9.570329, -0.26502, 19.259768], [6.612957, 8.42089, 19.338123], [9.582797, 5.477567, 19.174539], [6.683409, -0.324849, 19.325748], [5.835157, 2.946789, 0.09994], [5.799218, 5.7946, 0.094436], [2.903655, 0.028705, 0.064791], [11.037156, 6.945276, 21.281891], [5.818963, 0.013674, 0.092278], [7.281202, 4.408951, 2.148169], [7.277115, 7.256645, 2.117144], [4.319609, 1.496076, 2.118099], [7.223148, -1.463986, 2.136286], [4.342817, 7.280441, 2.044736], [8.701558, 5.826248, 4.373553], [5.776649, 0.104961, 4.0938], [5.879511, 2.941882, 4.104861], [5.717636, 5.82441, 4.091234], [2.903758, -0.054995, 4.081127], [7.348448, 1.523059, 14.537132], [6.6679, 5.53322, 14.821269], [3.082473, 0.831388, 14.543839], [8.461746, 7.75289, 14.538825], [10.719616, 6.049707, 14.650592], [6.372168, 7.51859, 12.624523], [8.693124, 5.776101, 12.571099], [5.211884, 1.179726, 12.658511], [7.579518, -0.570667, 12.623579], [6.961526, 3.547517, 12.623975], [5.504676, -0.84101, 10.595348], [10.72529, 6.122362, 10.552567], [7.240715, 1.470862, 10.612551], [6.656915, 5.528843, 10.555316], [3.192672, 0.878563, 10.596456], [7.53291, -0.518973, 8.527687], [6.947556, 3.456364, 8.531193], [6.344082, 7.571361, 8.52828], [8.692855, 5.828258, 8.595944], [5.250725, 1.173601, 8.541468], [6.72372, 5.47073, 6.559707], [3.248194, 0.94459, 6.555685], [5.447727, -0.910648, 6.561038], [10.672901, 6.174628, 6.562266], [7.242988, 1.468805, 6.294906]]}, "relaxed_by_dft_angstrom": {"symbols": ["Ag", "Ag", "Ag", "Ag", "Ag", "Ag", "Ag", "Ag", "Ag", "Ag", "Ag", "Ag", "Ag", "Ag", "Ag", "Ag", "Ag", "Ag", "Ag", "Ag", "Ag", "Ag", "Ag", "Ag", "Ag", "Ag", "Ag", "Ag", "Ag", "Ag", "Ag", "Ag", "Ag", "Ag", "Ag", "Ag", "Ag", "Ag", "Ag", "Ag", "Ag", "Ag", "Ag", "Ag", "Ag", "Ag", "Ag", "Ag", "Ag", "Ag", "Ba", "Ag", "Ag", "Ag", "Ag", "Ag", "Ag", "Ag", "Ag", "Ag", "Ag", "Ag", "Ag", "Ag", "Ag", "Ag", "Ag", "Ag", "Ag", "Ag", "Ag", "Ag", "Ag", "Ag", "Ag", "Ag", "Ag", "Ag", "Ag", "Ag", "Ag", "Ag", "Ag", "Ag", "Ag", "Ag", "Ag", "Ag", "Ag", "Ag", "Ag", "Ag", "Ag", "Ag", "Ag", "Ag", "Ag", "Ag", "Ag", "Ag"], "cell": [[8.707596, -2.902532, 0.0], [2.902532, 8.707596, 0.0], [2.322026, 1.161013, 21.199068]], "positions": [[11.023269, 4.085116, 16.890603], [5.284135, 4.45927, 17.069486], [5.329866, 7.229896, 17.154906], [1.949274, 1.250517, 17.073496], [11.265562, 1.085605, 17.154973], [12.423293, 5.534387, 19.17742], [6.671872, 5.542098, 19.262883], [9.628788, 2.635229, 19.190671], [3.747813, 2.680332, 19.321439], [3.764907, 5.5949, 19.175894], [-0.037212, 0.033912, 0.095967], [8.694525, 0.051632, 0.104782], [8.708122, 2.924176, 0.069896], [5.21892, 4.113247, 21.276957], [2.847614, 5.813117, 0.10446], [1.466306, 1.506177, 2.123951], [10.176647, 1.444718, 2.153486], [10.124425, 4.38696, 2.15178], [4.325242, 4.345059, 2.134932], [7.246911, 1.481602, 2.076521], [2.897101, 2.922829, 4.372202], [2.889578, 5.902342, 4.107128], [11.688767, 5.839176, 4.096054], [8.608757, -9.1e-05, 4.105091], [8.714898, 2.835722, 4.111997], [4.283989, 7.283411, 14.650415], [9.572448, -0.271671, 14.817866], [9.041077, 3.788419, 14.644287], [11.311845, 2.109946, 14.643823], [4.865224, 3.307217, 14.543542], [9.325358, 1.756121, 12.578385], [2.848926, 2.924814, 12.608375], [11.018413, 4.085813, 12.573179], [4.631843, 5.286713, 12.581553], [12.718041, 6.406626, 12.583432], [11.321314, 2.052764, 10.550139], [4.927001, 3.20969, 10.591585], [4.350924, 7.289392, 10.566815], [9.560035, -0.278701, 10.5566], [8.988116, 3.769366, 10.55012], [4.639533, 5.283114, 8.515091], [1.158449, 0.562241, 8.518961], [9.238967, 1.752132, 8.521674], [2.898631, 2.907839, 8.605287], [11.060213, 4.082295, 8.527527], [9.633223, -0.335141, 6.557282], [9.049206, 3.847573, 6.568699], [2.54509, 4.891178, 6.567298], [4.866655, 3.261753, 6.570301], [4.350105, 7.274527, 6.282033], [5.224311, 1.181996, 16.882026], [10.793339, 7.091875, 17.157084], [8.502583, 1.125723, 17.064245], [8.024429, 3.850273, 17.160413], [8.065862, 6.614216, 17.065852], [6.722184, 2.653452, 19.326978], [9.568647, -0.265352, 19.264493], [6.621412, 8.422955, 19.338114], [9.578354, 5.47778, 19.176459], [6.683236, -0.317696, 19.326202], [5.835349, 2.945074, 0.104134], [5.800939, 5.792715, 0.097928], [2.903172, 0.028124, 0.074184], [11.033531, 6.945472, 21.287499], [5.816044, 0.015189, 0.097196], [7.282862, 4.407439, 2.152728], [7.276678, 7.254107, 2.121698], [4.319494, 1.496795, 2.121026], [7.223542, -1.462231, 2.134854], [4.341112, 7.278858, 2.04684], [8.704976, 5.827749, 4.376814], [5.774268, 0.102491, 4.095261], [5.874529, 2.942241, 4.10647], [5.717424, 5.823537, 4.091706], [2.905408, -0.052725, 4.082041], [7.345008, 1.522145, 14.540545], [6.667242, 5.531875, 14.818723], [3.09024, 0.837281, 14.542034], [8.456854, 7.759141, 14.537334], [10.716273, 6.056421, 14.649439], [6.370974, 7.517389, 12.621314], [8.695812, 5.780765, 12.564777], [5.214679, 1.181739, 12.650294], [7.579674, -0.569176, 12.620631], [6.960198, 3.548344, 12.621054], [5.50603, -0.840353, 10.590915], [10.725135, 6.125147, 10.549734], [7.240548, 1.472839, 10.606083], [6.654962, 5.526796, 10.556747], [3.195244, 0.875399, 10.595129], [7.533423, -0.519906, 8.522964], [6.948861, 3.457623, 8.529839], [6.34711, 7.56857, 8.526503], [8.691194, 5.825007, 8.596142], [5.250887, 1.17472, 8.541965], [6.723774, 5.468544, 6.553135], [3.250601, 0.940289, 6.554017], [5.451548, -0.911243, 6.560145], [10.677581, 6.16928, 6.563635], [7.246523, 1.467939, 6.290909]]}}, {"cell": "Σ5(100) twist boundary with one Ba", "site": "in place of one Ag, with the grains slid, 12 neighbours at 3.13–3.32 Å and the next at 3.83", "energy_from_the_grain_eV": -1.289, "k_mesh": [4, 4, 2], "energy_eV": -758749.8238445031, "stress_GPa": [[-0.2742, -0.0085, -0.052], [-0.0085, -0.2309, 0.0765], [-0.052, 0.0765, -1.1147]], "total_site_moment_bohr_magnetons": 0.0, "start_made_by": "relaxation in the learned potential PET-OMat", "start_angstrom": {"symbols": ["Ag", "Ag", "Ag", "Ag", "Ag", "Ag", "Ag", "Ag", "Ag", "Ag", "Ag", "Ag", "Ag", "Ag", "Ag", "Ag", "Ag", "Ag", "Ag", "Ag", "Ag", "Ag", "Ag", "Ag", "Ag", "Ag", "Ag", "Ag", "Ag", "Ag", "Ag", "Ag", "Ag", "Ag", "Ag", "Ag", "Ag", "Ag", "Ag", "Ag", "Ag", "Ag", "Ag", "Ag", "Ag", "Ag", "Ag", "Ag", "Ba", "Ag", "Ag", "Ag", "Ag", "Ag", "Ag", "Ag", "Ag", "Ag", "Ag", "Ag", "Ag", "Ag", "Ag", "Ag", "Ag", "Ag", "Ag", "Ag", "Ag", "Ag", "Ag", "Ag", "Ag", "Ag", "Ag", "Ag", "Ag", "Ag", "Ag", "Ag", "Ag", "Ag", "Ag", "Ag", "Ag", "Ag", "Ag", "Ag", "Ag", "Ag", "Ag", "Ag", "Ag", "Ag", "Ag", "Ag", "Ag", "Ag", "Ag", "Ag"], "cell": [[8.707596, -2.902532, 0.0], [2.902532, 8.707596, 0.0], [2.322026, 1.161013, 21.199068]], "positions": [[11.26237, 3.634557, 17.140654], [5.57422, 3.575, 17.154313], [5.410792, 6.445399, 17.161493], [2.583648, 0.56444, 17.177092], [11.308904, 0.622134, 16.890374], [12.734773, 4.991213, 19.192593], [6.948413, 5.037319, 19.148447], [9.87444, 2.083548, 19.123818], [4.006711, 2.124487, 19.117445], [4.013585, 4.975181, 19.119049], [0.253299, -0.514325, -0.047325], [8.980228, -0.515447, -0.028586], [8.962761, 2.3913, -0.041844], [5.470597, 3.568508, 21.192722], [3.163484, 5.28975, -0.005613], [1.672393, 0.913839, 1.995617], [10.383691, 0.975406, 2.035519], [10.382203, 3.874546, 1.992804], [4.587738, 3.827927, 2.05827], [7.550966, 0.917544, 1.955631], [2.997628, 2.347558, 3.995291], [3.156568, 5.406806, 3.975676], [11.791768, 5.345655, 4.056867], [8.875931, -0.529357, 4.036877], [9.017515, 2.434468, 4.200982], [4.068913, 7.840572, 14.97033], [9.35522, 0.199912, 14.723048], [8.789136, 4.382621, 14.703784], [10.996364, 2.525586, 14.695071], [4.593321, 3.790734, 14.666269], [8.975316, 2.291625, 12.742923], [2.617965, 3.450761, 12.644944], [10.798987, 4.616643, 12.741741], [4.365612, 5.814464, 12.722043], [12.48816, 6.908642, 12.744172], [11.01451, 2.599574, 10.688163], [4.666756, 3.748383, 10.668351], [4.055193, 7.83438, 10.683098], [9.265381, 0.233463, 10.699146], [8.767866, 4.336117, 10.701282], [4.328328, 5.815595, 8.713962], [0.859695, 1.075218, 8.576666], [8.997176, 2.282234, 8.648394], [2.590806, 3.421411, 8.735505], [10.722295, 4.651485, 8.564212], [9.62245, 0.165872, 6.546786], [8.492357, 4.334753, 6.556995], [2.031965, 5.620813, 6.513945], [4.72403, 3.733984, 6.282105], [4.048855, 7.537423, 6.511047], [5.463511, 0.733963, 17.142697], [11.375221, 6.470974, 17.172407], [8.310167, 0.643932, 17.168831], [8.38265, 3.469652, 17.18751], [8.399079, 6.424808, 16.897792], [6.922442, 2.107858, 19.202621], [9.857311, -0.765432, 19.131053], [6.967672, 7.878549, 19.128143], [9.798681, 5.023847, 19.134805], [6.899804, -0.828366, 19.118166], [6.056109, 2.401275, -0.003462], [6.05422, 5.293698, 0.015556], [3.143827, -0.505545, -0.040173], [11.270266, 6.472915, 21.148406], [6.061752, -0.497952, -0.04721], [7.565619, 3.841346, 2.005126], [7.528204, 6.805073, 1.978619], [4.564124, 0.922418, 2.031627], [7.494573, -1.962926, 1.981485], [4.610087, 6.797431, 2.011869], [8.953847, 5.380381, 4.07551], [6.085171, -0.512074, 4.049234], [6.157733, 2.305374, 3.896024], [6.126753, 5.337269, 3.899836], [3.143984, -0.528076, 4.211688], [6.970516, 2.035009, 14.963257], [6.446392, 5.994573, 14.71288], [2.982323, 1.487179, 14.690702], [8.078203, 8.334511, 14.70299], [10.392485, 6.702483, 14.693324], [6.067524, 8.094454, 12.74214], [8.430945, 6.350379, 12.675169], [4.98662, 1.706471, 12.710614], [7.26839, 0.01051, 12.748969], [6.692518, 4.002116, 12.72035], [5.263427, -0.35454, 10.699431], [10.472762, 6.645059, 10.665074], [7.00672, 1.98894, 10.67877], [6.402526, 6.082565, 10.69861], [2.904484, 1.383139, 10.692423], [7.332357, -0.068918, 8.584597], [6.749273, 4.075351, 8.738897], [6.117602, 8.059231, 8.662728], [8.479606, 6.380823, 8.583245], [4.973825, 1.66404, 8.744204], [6.63762, 6.409265, 6.420383], [2.794969, 1.074028, 6.514531], [5.319858, -0.084405, 6.613684], [10.458451, 6.675331, 6.308891], [7.373918, 1.734749, 6.380967]]}, "relaxed_by_dft_angstrom": {"symbols": ["Ag", "Ag", "Ag", "Ag", "Ag", "Ag", "Ag", "Ag", "Ag", "Ag", "Ag", "Ag", "Ag", "Ag", "Ag", "Ag", "Ag", "Ag", "Ag", "Ag", "Ag", "Ag", "Ag", "Ag", "Ag", "Ag", "Ag", "Ag", "Ag", "Ag", "Ag", "Ag", "Ag", "Ag", "Ag", "Ag", "Ag", "Ag", "Ag", "Ag", "Ag", "Ag", "Ag", "Ag", "Ag", "Ag", "Ag", "Ag", "Ba", "Ag", "Ag", "Ag", "Ag", "Ag", "Ag", "Ag", "Ag", "Ag", "Ag", "Ag", "Ag", "Ag", "Ag", "Ag", "Ag", "Ag", "Ag", "Ag", "Ag", "Ag", "Ag", "Ag", "Ag", "Ag", "Ag", "Ag", "Ag", "Ag", "Ag", "Ag", "Ag", "Ag", "Ag", "Ag", "Ag", "Ag", "Ag", "Ag", "Ag", "Ag", "Ag", "Ag", "Ag", "Ag", "Ag", "Ag", "Ag", "Ag", "Ag", "Ag"], "cell": [[8.707596, -2.902532, 0.0], [2.902532, 8.707596, 0.0], [2.322026, 1.161013, 21.199068]], "positions": [[11.26237, 3.634557, 17.140654], [5.57422, 3.575, 17.154313], [5.410792, 6.445399, 17.161493], [2.583648, 0.56444, 17.177092], [11.308904, 0.622134, 16.890374], [12.734773, 4.991213, 19.192593], [6.948413, 5.037319, 19.148447], [9.87444, 2.083548, 19.123818], [4.006711, 2.124487, 19.117445], [4.013585, 4.975181, 19.119049], [0.253299, -0.514325, -0.047325], [8.980228, -0.515447, -0.028586], [8.962761, 2.3913, -0.041844], [5.470597, 3.568508, 21.192722], [3.163484, 5.28975, -0.005613], [1.672393, 0.913839, 1.995617], [10.383691, 0.975406, 2.035519], [10.382203, 3.874546, 1.992804], [4.587738, 3.827927, 2.05827], [7.550966, 0.917544, 1.955631], [2.997628, 2.347558, 3.995291], [3.156568, 5.406806, 3.975676], [11.791768, 5.345655, 4.056867], [8.875931, -0.529357, 4.036877], [9.017515, 2.434468, 4.200982], [4.068913, 7.840572, 14.97033], [9.35522, 0.199912, 14.723048], [8.789136, 4.382621, 14.703784], [10.996364, 2.525586, 14.695071], [4.593321, 3.790734, 14.666269], [8.975316, 2.291625, 12.742923], [2.617965, 3.450761, 12.644944], [10.798987, 4.616643, 12.741741], [4.365612, 5.814464, 12.722043], [12.48816, 6.908642, 12.744172], [11.01451, 2.599574, 10.688163], [4.666756, 3.748383, 10.668351], [4.055193, 7.83438, 10.683098], [9.265381, 0.233463, 10.699146], [8.767866, 4.336117, 10.701282], [4.328328, 5.815595, 8.713962], [0.859695, 1.075218, 8.576666], [8.997176, 2.282234, 8.648394], [2.590806, 3.421411, 8.735505], [10.722295, 4.651485, 8.564212], [9.62245, 0.165872, 6.546786], [8.492357, 4.334753, 6.556995], [2.031965, 5.620813, 6.513945], [4.72403, 3.733984, 6.282105], [4.048855, 7.537423, 6.511047], [5.463511, 0.733963, 17.142697], [11.375221, 6.470974, 17.172407], [8.310167, 0.643932, 17.168831], [8.38265, 3.469652, 17.18751], [8.399079, 6.424808, 16.897792], [6.922442, 2.107858, 19.202621], [9.857311, -0.765432, 19.131053], [6.967672, 7.878549, 19.128143], [9.798681, 5.023847, 19.134805], [6.899804, -0.828366, 19.118166], [6.056109, 2.401275, -0.003462], [6.05422, 5.293698, 0.015556], [3.143827, -0.505545, -0.040173], [11.270266, 6.472915, 21.148406], [6.061752, -0.497952, -0.04721], [7.565619, 3.841346, 2.005126], [7.528204, 6.805073, 1.978619], [4.564124, 0.922418, 2.031627], [7.494573, -1.962926, 1.981485], [4.610087, 6.797431, 2.011869], [8.953847, 5.380381, 4.07551], [6.085171, -0.512074, 4.049234], [6.157733, 2.305374, 3.896024], [6.126753, 5.337269, 3.899836], [3.143984, -0.528076, 4.211688], [6.970516, 2.035009, 14.963257], [6.446392, 5.994573, 14.71288], [2.982323, 1.487179, 14.690702], [8.078203, 8.334511, 14.70299], [10.392485, 6.702483, 14.693324], [6.067524, 8.094454, 12.74214], [8.430945, 6.350379, 12.675169], [4.98662, 1.706471, 12.710614], [7.26839, 0.01051, 12.748969], [6.692518, 4.002116, 12.72035], [5.263427, -0.35454, 10.699431], [10.472762, 6.645059, 10.665074], [7.00672, 1.98894, 10.67877], [6.402526, 6.082565, 10.69861], [2.904484, 1.383139, 10.692423], [7.332357, -0.068918, 8.584597], [6.749273, 4.075351, 8.738897], [6.117602, 8.059231, 8.662728], [8.479606, 6.380823, 8.583245], [4.973825, 1.66404, 8.744204], [6.63762, 6.409265, 6.420383], [2.794969, 1.074028, 6.514531], [5.319858, -0.084405, 6.613684], [10.458451, 6.675331, 6.308891], [7.373918, 1.734749, 6.380967]]}}, {"cell": "Σ5(100) twist boundary with one Ba", "site": "in place of one Ag, 0.3 Å from site 4, 12 neighbours at 3.17–3.27 Å and the next at 3.88", "energy_from_the_grain_eV": -1.22, "k_mesh": [4, 4, 2], "energy_eV": -758749.7546751659, "stress_GPa": [[-0.5526, -0.0377, -0.0296], [-0.0377, -0.487, 0.0221], [-0.0296, 0.0221, -1.1176]], "total_site_moment_bohr_magnetons": 0.0, "start_made_by": "relaxation in the learned potential PET-OMat", "start_angstrom": {"symbols": ["Ag", "Ag", "Ag", "Ag", "Ag", "Ag", "Ag", "Ag", "Ag", "Ag", "Ag", "Ag", "Ag", "Ag", "Ag", "Ag", "Ag", "Ag", "Ag", "Ag", "Ag", "Ag", "Ag", "Ag", "Ag", "Ag", "Ag", "Ag", "Ag", "Ag", "Ag", "Ag", "Ag", "Ag", "Ag", "Ag", "Ag", "Ag", "Ag", "Ag", "Ag", "Ag", "Ag", "Ag", "Ag", "Ag", "Ag", "Ag", "Ag", "Ag", "Ag", "Ag", "Ag", "Ag", "Ag", "Ag", "Ag", "Ag", "Ag", "Ag", "Ag", "Ag", "Ag", "Ag", "Ag", "Ag", "Ag", "Ag", "Ag", "Ag", "Ag", "Ag", "Ag", "Ag", "Ag", "Ag", "Ag", "Ag", "Ag", "Ag", "Ag", "Ag", "Ag", "Ag", "Ag", "Ag", "Ag", "Ag", "Ag", "Ag", "Ag", "Ag", "Ag", "Ba", "Ag", "Ag", "Ag", "Ag", "Ag", "Ag"], "cell": [[8.707596, -2.902532, 0.0], [2.902532, 8.707596, 0.0], [2.322026, 1.161013, 21.199068]], "positions": [[11.021758, 4.08462, 16.923974], [5.229429, 4.161734, 17.217722], [5.313022, 6.996966, 17.192594], [2.240609, 1.163256, 17.216363], [11.054951, 1.086929, 17.205454], [12.460763, 5.496658, 19.170054], [6.686468, 5.536035, 19.233751], [9.606456, 2.657428, 19.163346], [3.809757, 2.602072, 19.167589], [3.744857, 5.558151, 19.159552], [0.005424, 0.009783, 0.010066], [8.720806, 0.019604, 0.005695], [8.713065, 2.918823, 0.03053], [5.221555, 4.076502, 21.191165], [2.900692, 5.824568, 0.006875], [1.460173, 1.495686, 2.048346], [10.190793, 1.454712, 2.05077], [10.149171, 4.373615, 2.055034], [4.344594, 4.342845, 2.038795], [7.256154, 1.462963, 2.011853], [2.897504, 2.918785, 4.315821], [2.935152, 5.826904, 3.998918], [11.681935, 5.843572, 4.096821], [8.697162, 0.047489, 4.000094], [8.726949, 2.846573, 4.096805], [4.264695, 7.346285, 14.739727], [9.567988, -0.276377, 15.018389], [9.022464, 3.762049, 14.710702], [11.329884, 2.123649, 14.746461], [4.827631, 3.170345, 14.760895], [9.277799, 1.696337, 12.805595], [2.856558, 2.93976, 12.73884], [11.0096, 4.08529, 12.693253], [4.634066, 5.239144, 12.801586], [12.779707, 6.479473, 12.802246], [11.340868, 2.046753, 10.686117], [4.90558, 3.198111, 10.678028], [4.344162, 7.294385, 10.772678], [9.574287, -0.224688, 10.670328], [8.982536, 3.713233, 10.756753], [4.874609, 5.135368, 8.491864], [0.91263, 0.71187, 8.515202], [9.387904, 1.998422, 8.518312], [2.893739, 2.926484, 8.666259], [11.378296, 3.976346, 8.602864], [9.654006, -0.099436, 6.569428], [10.202101, 4.341386, 5.97737], [2.770007, 4.863673, 6.563745], [4.837272, 3.034036, 6.560198], [4.349536, 7.269539, 6.263256], [5.225042, 1.173077, 16.935614], [11.024626, 7.055912, 17.200881], [8.217843, 1.182577, 17.1967], [8.052139, 4.062556, 17.198845], [8.150289, 6.892884, 17.188056], [6.663684, 2.589689, 19.16327], [9.578283, -0.274805, 19.2431], [6.704749, 8.459055, 19.164673], [9.614496, 5.506943, 19.166614], [6.648482, -0.257943, 19.163633], [5.810103, 2.91101, 0.005997], [5.818241, 5.821427, 0.012123], [2.907337, 0.016519, 0.024995], [11.025102, 6.976476, 21.216205], [5.800742, 0.020148, 0.010908], [7.256843, 4.381421, 2.054066], [7.272847, 7.271147, 2.053109], [4.325836, 1.482018, 2.048652], [7.257891, -1.448119, 2.042182], [4.354382, 7.269426, 2.011598], [8.706383, 5.822175, 4.083478], [5.78367, 0.086897, 4.095077], [5.808902, 2.887417, 3.996901], [5.7319, 5.80125, 4.094485], [2.869861, 0.009532, 3.99763], [7.165689, 1.543799, 14.745432], [6.66054, 5.536635, 14.997061], [3.238032, 0.834105, 14.751217], [8.447651, 7.912491, 14.715266], [10.643353, 6.069239, 14.722241], [6.359659, 7.536515, 12.772137], [8.65442, 5.833727, 12.697182], [5.179861, 1.223463, 12.723784], [7.565553, -0.550971, 12.769942], [6.93025, 3.549687, 12.772304], [5.476645, -0.781994, 10.750733], [10.796986, 6.154833, 10.751513], [7.240311, 1.476905, 10.774879], [6.578935, 5.523246, 10.730208], [3.1361, 0.908313, 10.685774], [7.631865, -0.205174, 8.601254], [6.849591, 3.147325, 8.598675], [6.0248, 7.67187, 8.601047], [8.702711, 5.816352, 8.351918], [5.096707, 0.950971, 8.523951], [7.217463, 4.324771, 5.977601], [3.007822, 0.974791, 6.565685], [4.303906, -1.40009, 5.978976], [10.185455, 7.31687, 5.979821], [7.246984, 1.467899, 6.262034]]}, "relaxed_by_dft_angstrom": {"symbols": ["Ag", "Ag", "Ag", "Ag", "Ag", "Ag", "Ag", "Ag", "Ag", "Ag", "Ag", "Ag", "Ag", "Ag", "Ag", "Ag", "Ag", "Ag", "Ag", "Ag", "Ag", "Ag", "Ag", "Ag", "Ag", "Ag", "Ag", "Ag", "Ag", "Ag", "Ag", "Ag", "Ag", "Ag", "Ag", "Ag", "Ag", "Ag", "Ag", "Ag", "Ag", "Ag", "Ag", "Ag", "Ag", "Ag", "Ag", "Ag", "Ag", "Ag", "Ag", "Ag", "Ag", "Ag", "Ag", "Ag", "Ag", "Ag", "Ag", "Ag", "Ag", "Ag", "Ag", "Ag", "Ag", "Ag", "Ag", "Ag", "Ag", "Ag", "Ag", "Ag", "Ag", "Ag", "Ag", "Ag", "Ag", "Ag", "Ag", "Ag", "Ag", "Ag", "Ag", "Ag", "Ag", "Ag", "Ag", "Ag", "Ag", "Ag", "Ag", "Ag", "Ag", "Ba", "Ag", "Ag", "Ag", "Ag", "Ag", "Ag"], "cell": [[8.707596, -2.902532, 0.0], [2.902532, 8.707596, 0.0], [2.322026, 1.161013, 21.199068]], "positions": [[11.021758, 4.08462, 16.923974], [5.229429, 4.161734, 17.217722], [5.313022, 6.996966, 17.192594], [2.240609, 1.163256, 17.216363], [11.054951, 1.086929, 17.205454], [12.460763, 5.496658, 19.170054], [6.686468, 5.536035, 19.233751], [9.606456, 2.657428, 19.163346], [3.809757, 2.602072, 19.167589], [3.744857, 5.558151, 19.159552], [0.005424, 0.009783, 0.010066], [8.720806, 0.019604, 0.005695], [8.713065, 2.918823, 0.03053], [5.221555, 4.076502, 21.191165], [2.900692, 5.824568, 0.006875], [1.460173, 1.495686, 2.048346], [10.190793, 1.454712, 2.05077], [10.149171, 4.373615, 2.055034], [4.344594, 4.342845, 2.038795], [7.256154, 1.462963, 2.011853], [2.897504, 2.918785, 4.315821], [2.935152, 5.826904, 3.998918], [11.681935, 5.843572, 4.096821], [8.697162, 0.047489, 4.000094], [8.726949, 2.846573, 4.096805], [4.264695, 7.346285, 14.739727], [9.567988, -0.276377, 15.018389], [9.022464, 3.762049, 14.710702], [11.329884, 2.123649, 14.746461], [4.827631, 3.170345, 14.760895], [9.277799, 1.696337, 12.805595], [2.856558, 2.93976, 12.73884], [11.0096, 4.08529, 12.693253], [4.634066, 5.239144, 12.801586], [12.779707, 6.479473, 12.802246], [11.340868, 2.046753, 10.686117], [4.90558, 3.198111, 10.678028], [4.344162, 7.294385, 10.772678], [9.574287, -0.224688, 10.670328], [8.982536, 3.713233, 10.756753], [4.874609, 5.135368, 8.491864], [0.91263, 0.71187, 8.515202], [9.387904, 1.998422, 8.518312], [2.893739, 2.926484, 8.666259], [11.378296, 3.976346, 8.602864], [9.654006, -0.099436, 6.569428], [10.202101, 4.341386, 5.97737], [2.770007, 4.863673, 6.563745], [4.837272, 3.034036, 6.560198], [4.349536, 7.269539, 6.263256], [5.225042, 1.173077, 16.935614], [11.024626, 7.055912, 17.200881], [8.217843, 1.182577, 17.1967], [8.052139, 4.062556, 17.198845], [8.150289, 6.892884, 17.188056], [6.663684, 2.589689, 19.16327], [9.578283, -0.274805, 19.2431], [6.704749, 8.459055, 19.164673], [9.614496, 5.506943, 19.166614], [6.648482, -0.257943, 19.163633], [5.810103, 2.91101, 0.005997], [5.818241, 5.821427, 0.012123], [2.907337, 0.016519, 0.024995], [11.025102, 6.976476, 21.216205], [5.800742, 0.020148, 0.010908], [7.256843, 4.381421, 2.054066], [7.272847, 7.271147, 2.053109], [4.325836, 1.482018, 2.048652], [7.257891, -1.448119, 2.042182], [4.354382, 7.269426, 2.011598], [8.706383, 5.822175, 4.083478], [5.78367, 0.086897, 4.095077], [5.808902, 2.887417, 3.996901], [5.7319, 5.80125, 4.094485], [2.869861, 0.009532, 3.99763], [7.165689, 1.543799, 14.745432], [6.66054, 5.536635, 14.997061], [3.238032, 0.834105, 14.751217], [8.447651, 7.912491, 14.715266], [10.643353, 6.069239, 14.722241], [6.359659, 7.536515, 12.772137], [8.65442, 5.833727, 12.697182], [5.179861, 1.223463, 12.723784], [7.565553, -0.550971, 12.769942], [6.93025, 3.549687, 12.772304], [5.476645, -0.781994, 10.750733], [10.796986, 6.154833, 10.751513], [7.240311, 1.476905, 10.774879], [6.578935, 5.523246, 10.730208], [3.1361, 0.908313, 10.685774], [7.631865, -0.205174, 8.601254], [6.849591, 3.147325, 8.598675], [6.0248, 7.67187, 8.601047], [8.702711, 5.816352, 8.351918], [5.096707, 0.950971, 8.523951], [7.217463, 4.324771, 5.977601], [3.007822, 0.974791, 6.565685], [4.303906, -1.40009, 5.978976], [10.185455, 7.31687, 5.979821], [7.246984, 1.467899, 6.262034]]}}], "run_times": ["r²SCAN equation of state in the DFT code (1 atoms): 14 s on 16 vCPUs (Intel Xeon).", "vibrations with the learned potential PET-OMat (108 atoms): 63 s on 16 vCPUs (Intel Xeon).", "search for sites, and vibrations, with the learned potential PET-OMat, 4 runs (88 to 108 atoms): 72 to 205 s each on 16 vCPUs (AMD EPYC, Intel Xeon).", "r²SCAN relaxation, 16 runs (88 to 108 atoms): 119 to 670 s each on 16 vCPUs (AMD EPYC, Intel Xeon).", "search for the boundary's structure with the learned potential PET-OMat, 3 runs (88 to 100 atoms): 48 to 56 s each on 16 vCPUs (Intel Xeon)."]}